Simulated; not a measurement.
{"material": "Ba in Ir at 750 K", "family": "solutes at the grain boundaries of liners, plugs and other chip metals", "design": {"metal": "Ir", "solute": "Ba", "kelvin": 750}, "subject": "A solute's segregation to high-angle grain boundaries of a metal", "method": "The DFT code: r²SCAN with PAW at 420 eV and Gaussian smearing of 0.2 eV, extrapolated to none, with spin where the host is Co, and a starting spin on solutes that may keep one. One solute lies in a crystal of 96 to 128 atoms, or at one of three high-angle boundaries in a periodic bicrystal of 80 to 112. The learned potential PET-OMat (or PET-MAD, for Ti, and for O and F in Co, Mo and W) picks up to four sites at each, and DFT relaxes them. The boundaries' widths, the harmonic vibrations and the thermal expansion come from such a potential. White and Coghlan's isotherm combines the sites. Each energy is corrected, from DFT's stress, for the strain that the cell would release if the grain could swell or the boundary widen. The boundary's stiffness is the potential's.", "check_against_measurements": {"summary": "No usable free energy of one solute was found measured in any of these metals, so the checks are on others. On fourteen pairs in Cu, Ni, Al, Pt and Nb, the change between two solutes was 0.28 eV off, against 0.46 for predicting no change, and on ten in Fe it was 0.55 against 0.35, mostly since P and S were 1.1 and 0.7 eV too strong, with nearly every large change in the right direction. The measured values were about 0.6 of ours, so the error grows with the strength. Four pairs in hcp metals were checked, which is too few for a verdict. Ca and Y in Mg (−0.37 and −0.25 eV) were near the −0.32 and −0.27 that we derived from single boundaries' profiles (Mouhib 2024, whose own value from the peak is about −0.16, and Robson 2016). Co and Cr in Zr were too strong by 1.2 and 0.5 eV, against tracer diffusion's −0.07 and 0 (Corvalán Moya 2007), and the cause is unchecked. In an as-grown Ru film, which needn't be at equilibrium, one impurity that segregates in our calculation wasn't enriched at the boundaries (Wang and co-workers). Nothing checks the deepest site or the added volume, and the clean boundaries' energies, which the reports print, failed a check against hot metals, by threefold in W and Mo.", "properties": {"free energy of segregation to the boundaries": {"bar": "unchecked", "least_change_taken_as_resolved": "0.7 eV"}}, "failed": {"a clean boundary's energy": "an error in a change of 0.60 in the logarithm, against a bar of 0.30 and 0.50 for predicting no change"}}, "limits": "Three ordered boundaries stand for a polycrystal's. The sites fill independently, so solutes neither attract nor repel one another, beyond their own images 5 to 10 Å away. Whether the solute would dissolve or precipitate isn't tested. A site is set aside if the boundary rebuilds around it and stays so without the solute. In the small cell one grain can slide about 1 Å towards a solute. Such sites are kept, and their number is rough. A solute with no preference comes out near −0.05 eV, since the sites that are counted can make several monolayers. The boundaries in Ti, hcp Co and Au include twins or other boundaries of low energy, since some that are more general rebuild in the potential. r²SCAN in the DFT code gives hcp Co a fault of −75 mJ/m², against a measured 27 (Korner 1983), and magnetises Pd, which is held nonmagnetic here. The causes are unchecked. A solute with spin starts from one state in each cell, and no lower one is sought. In test cells of non-magnetic metals, of which only Cu's had a grain boundary, other starts lowered none by more than 0.13 eV, except Co in Au (0.7 eV). At the twist boundaries of Ti and hcp Co, the k-mesh lacks some of the cell's symmetry along its long axis, which the DFT code may warn of. The effect wasn't measured.", "values": [{"property": "volume that one dissolved atom adds", "value": 13.751, "unit": "Å³"}, {"property": "free energy of segregation to the boundaries", "value": -3.466, "unit": "eV"}, {"property": "segregation energy at the deepest site that was calculated", "value": -3.731, "unit": "eV"}], "free_energy_of_segregation_eV_by_kelvin": {"400": -3.515, "500": -3.506, "600": -3.492, "700": -3.475, "800": -3.456, "900": -3.437}, "report": "Ir is fcc here, with a = 3.844 Å and a bulk modulus of 377 GPa.\nIn the grain, Ba (in place of one Ir, 12 neighbours at 2.83 Å and the next at 3.83) changes the volume by +13.75 Å³, or +97% of one Ir atom's. The learned potential PET-OMat relaxed that cell, and r²SCAN relaxed it further.\nThe energy to move one Ba from the grain to each site, without vibrations, so that a negative one attracts it. The learned potential PET-OMat picked and first relaxed these sites, and r²SCAN in the DFT code relaxed them further wherever its forces asked for that. A site's number names a place in that clean boundary, and is the same for every solute in this metal. Its count can take in other sites that are nearly alike.\n  Σ5(210) tilt, clean 1.67 J/m² at 0 K:\n    -3.73 eV, counted as 6.1 sites/nm² (in place of one Ir, 0.0 Å from site 3, 12 neighbours at 2.95–3.02 Å and the next at 3.84)\n    -3.54 eV, counted as 6.1 sites/nm² (in place of one Ir, 0.6 Å from site 4, 16 neighbours at 2.79–3.69 Å and the next at 3.89)\n    -3.52 eV, counted as 6.1 sites/nm² (in place of one Ir, with the grains slid, 18 neighbours at 2.86–3.64 Å and the next at 4.26)\n    Sites set aside, since the metal stayed rebuilt in the potential once the solute was gone: 1.\n  Σ9(221) tilt, clean 1.33 J/m² at 0 K:\n    -2.66 eV, counted as 9.0 sites/nm² (in place of one Ir, 0.6 Å from site 2, with like sites only 2.72 Å apart, 15 neighbours at 2.54–3.57 Å and the next at 3.85)\n    -1.97 eV, counted as 9.0 sites/nm² (in place of one Ir, 0.7 Å from site 4, with like sites only 2.72 Å apart, 14 neighbours at 2.67–3.39 Å and the next at 3.81)\n  Σ5(100) twist, clean 1.35 J/m² at 0 K:\n    -2.65 eV, counted as 5.4 sites/nm² (in place of one Ir, 0.0 Å from site 2, 12 neighbours at 2.89–3.00 Å and the next at 3.80)\n    Sites set aside, since the metal stayed rebuilt in the potential once the solute was gone: 1.\nTo the three boundaries together, at 750 K and a quarter of a monolayer, the free energy of segregation is -3.47 eV. It would be -3.46 without the vibrations and thermal expansion, which are the learned potential's, on the structures that it relaxed.", "cells": [{"cell": "clean grain", "k_mesh": [6, 6, 6], "energy_eV": -1290461.7079003535, "stress_GPa": [[-0.1337, -0.0, -0.0], [-0.0, -0.1337, 0.0], [-0.0, 0.0, -0.1337]], "total_site_moment_bohr_magnetons": 0.0, "start_made_by": "the ideal lattice", "start_angstrom": {"symbols": ["Ir", "Ir", "Ir", "Ir", "Ir", "Ir", "Ir", "Ir", "Ir", "Ir", "Ir", "Ir", "Ir", "Ir", "Ir", "Ir", "Ir", "Ir", "Ir", "Ir", "Ir", "Ir", "Ir", "Ir", "Ir", "Ir", "Ir", "Ir", "Ir", "Ir", "Ir", "Ir", "Ir", "Ir", "Ir", "Ir", "Ir", "Ir", "Ir", "Ir", "Ir", "Ir", "Ir", "Ir", "Ir", "Ir", "Ir", "Ir", "Ir", "Ir", "Ir", "Ir", "Ir", "Ir", "Ir", "Ir", "Ir", "Ir", "Ir", "Ir", "Ir", "Ir", "Ir", "Ir", "Ir", "Ir", "Ir", "Ir", "Ir", "Ir", "Ir", "Ir", "Ir", "Ir", "Ir", "Ir", "Ir", "Ir", "Ir", "Ir", "Ir", "Ir", "Ir", "Ir", "Ir", "Ir", "Ir", "Ir", "Ir", "Ir", "Ir", "Ir", "Ir", "Ir", "Ir", "Ir", "Ir", "Ir", "Ir", "Ir", "Ir", "Ir", "Ir", "Ir", "Ir", "Ir", "Ir", "Ir"], "cell": [[11.5329, 0.0, 0.0], [0.0, 11.5329, 0.0], [0.0, 0.0, 11.5329]], "positions": [[0.0, 0.0, 0.0], [0.0, 1.92215, 1.92215], [1.92215, 0.0, 1.92215], [1.92215, 1.92215, 0.0], [0.0, 0.0, 3.8443], [0.0, 1.92215, 5.76645], [1.92215, 0.0, 5.76645], [1.92215, 1.92215, 3.8443], [0.0, 0.0, 7.6886], [0.0, 1.92215, 9.61075], [1.92215, 0.0, 9.61075], [1.92215, 1.92215, 7.6886], [0.0, 3.8443, 0.0], [0.0, 5.76645, 1.92215], [1.92215, 3.8443, 1.92215], [1.92215, 5.76645, 0.0], [0.0, 3.8443, 3.8443], [0.0, 5.76645, 5.76645], [1.92215, 3.8443, 5.76645], [1.92215, 5.76645, 3.8443], [0.0, 3.8443, 7.6886], [0.0, 5.76645, 9.61075], [1.92215, 3.8443, 9.61075], [1.92215, 5.76645, 7.6886], [0.0, 7.6886, 0.0], [0.0, 9.61075, 1.92215], [1.92215, 7.6886, 1.92215], [1.92215, 9.61075, 0.0], [0.0, 7.6886, 3.8443], [0.0, 9.61075, 5.76645], [1.92215, 7.6886, 5.76645], [1.92215, 9.61075, 3.8443], [0.0, 7.6886, 7.6886], [0.0, 9.61075, 9.61075], [1.92215, 7.6886, 9.61075], [1.92215, 9.61075, 7.6886], [3.8443, 0.0, 0.0], [3.8443, 1.92215, 1.92215], [5.76645, 0.0, 1.92215], [5.76645, 1.92215, 0.0], [3.8443, 0.0, 3.8443], [3.8443, 1.92215, 5.76645], [5.76645, 0.0, 5.76645], [5.76645, 1.92215, 3.8443], [3.8443, 0.0, 7.6886], [3.8443, 1.92215, 9.61075], [5.76645, 0.0, 9.61075], [5.76645, 1.92215, 7.6886], [3.8443, 3.8443, 0.0], [3.8443, 5.76645, 1.92215], [5.76645, 3.8443, 1.92215], [5.76645, 5.76645, 0.0], [3.8443, 3.8443, 3.8443], [3.8443, 5.76645, 5.76645], [5.76645, 3.8443, 5.76645], [5.76645, 5.76645, 3.8443], [3.8443, 3.8443, 7.6886], [3.8443, 5.76645, 9.61075], [5.76645, 3.8443, 9.61075], [5.76645, 5.76645, 7.6886], [3.8443, 7.6886, 0.0], [3.8443, 9.61075, 1.92215], [5.76645, 7.6886, 1.92215], [5.76645, 9.61075, 0.0], [3.8443, 7.6886, 3.8443], [3.8443, 9.61075, 5.76645], [5.76645, 7.6886, 5.76645], [5.76645, 9.61075, 3.8443], [3.8443, 7.6886, 7.6886], [3.8443, 9.61075, 9.61075], [5.76645, 7.6886, 9.61075], [5.76645, 9.61075, 7.6886], [7.6886, 0.0, 0.0], [7.6886, 1.92215, 1.92215], [9.61075, 0.0, 1.92215], [9.61075, 1.92215, 0.0], [7.6886, 0.0, 3.8443], [7.6886, 1.92215, 5.76645], [9.61075, 0.0, 5.76645], [9.61075, 1.92215, 3.8443], [7.6886, 0.0, 7.6886], [7.6886, 1.92215, 9.61075], [9.61075, 0.0, 9.61075], [9.61075, 1.92215, 7.6886], [7.6886, 3.8443, 0.0], [7.6886, 5.76645, 1.92215], [9.61075, 3.8443, 1.92215], [9.61075, 5.76645, 0.0], [7.6886, 3.8443, 3.8443], [7.6886, 5.76645, 5.76645], [9.61075, 3.8443, 5.76645], [9.61075, 5.76645, 3.8443], [7.6886, 3.8443, 7.6886], [7.6886, 5.76645, 9.61075], [9.61075, 3.8443, 9.61075], [9.61075, 5.76645, 7.6886], [7.6886, 7.6886, 0.0], [7.6886, 9.61075, 1.92215], [9.61075, 7.6886, 1.92215], [9.61075, 9.61075, 0.0], [7.6886, 7.6886, 3.8443], [7.6886, 9.61075, 5.76645], [9.61075, 7.6886, 5.76645], [9.61075, 9.61075, 3.8443], [7.6886, 7.6886, 7.6886], [7.6886, 9.61075, 9.61075], [9.61075, 7.6886, 9.61075], [9.61075, 9.61075, 7.6886]]}, "relaxed_by_dft_angstrom": {"symbols": ["Ir", "Ir", "Ir", "Ir", "Ir", "Ir", "Ir", "Ir", "Ir", "Ir", "Ir", "Ir", "Ir", "Ir", "Ir", "Ir", "Ir", "Ir", "Ir", "Ir", "Ir", "Ir", "Ir", "Ir", "Ir", "Ir", "Ir", "Ir", "Ir", "Ir", "Ir", "Ir", "Ir", "Ir", "Ir", "Ir", "Ir", "Ir", "Ir", "Ir", "Ir", "Ir", "Ir", "Ir", "Ir", "Ir", "Ir", "Ir", "Ir", "Ir", "Ir", "Ir", "Ir", "Ir", "Ir", "Ir", "Ir", "Ir", "Ir", "Ir", "Ir", "Ir", "Ir", "Ir", "Ir", "Ir", "Ir", "Ir", "Ir", "Ir", "Ir", "Ir", "Ir", "Ir", "Ir", "Ir", "Ir", "Ir", "Ir", "Ir", "Ir", "Ir", "Ir", "Ir", "Ir", "Ir", "Ir", "Ir", "Ir", "Ir", "Ir", "Ir", "Ir", "Ir", "Ir", "Ir", "Ir", "Ir", "Ir", "Ir", "Ir", "Ir", "Ir", "Ir", "Ir", "Ir", "Ir", "Ir"], "cell": [[11.5329, 0.0, 0.0], [0.0, 11.5329, 0.0], [0.0, 0.0, 11.5329]], "positions": [[-0.0, -0.0, -0.0], [-0.0, 1.92215, 1.92215], [1.92215, -0.0, 1.92215], [1.92215, 1.92215, -0.0], [-0.0, -0.0, 3.8443], [-0.0, 1.92215, 5.76645], [1.92215, -0.0, 5.76645], [1.92215, 1.92215, 3.8443], [-0.0, -0.0, 7.6886], [-0.0, 1.92215, 9.61075], [1.92215, -0.0, 9.61075], [1.92215, 1.92215, 7.6886], [-0.0, 3.8443, -0.0], [-0.0, 5.76645, 1.92215], [1.92215, 3.8443, 1.92215], [1.92215, 5.76645, -0.0], [-0.0, 3.8443, 3.8443], [-0.0, 5.76645, 5.76645], [1.92215, 3.8443, 5.76645], [1.92215, 5.76645, 3.8443], [-0.0, 3.8443, 7.6886], [-0.0, 5.76645, 9.61075], [1.92215, 3.8443, 9.61075], [1.92215, 5.76645, 7.6886], [-0.0, 7.6886, -0.0], [-0.0, 9.61075, 1.92215], [1.92215, 7.6886, 1.92215], [1.92215, 9.61075, -0.0], [-0.0, 7.6886, 3.8443], [-0.0, 9.61075, 5.76645], [1.92215, 7.6886, 5.76645], [1.92215, 9.61075, 3.8443], [-0.0, 7.6886, 7.6886], [-0.0, 9.61075, 9.61075], [1.92215, 7.6886, 9.61075], [1.92215, 9.61075, 7.6886], [3.8443, -0.0, -0.0], [3.8443, 1.92215, 1.92215], [5.76645, -0.0, 1.92215], [5.76645, 1.92215, -0.0], [3.8443, -0.0, 3.8443], [3.8443, 1.92215, 5.76645], [5.76645, -0.0, 5.76645], [5.76645, 1.92215, 3.8443], [3.8443, -0.0, 7.6886], [3.8443, 1.92215, 9.61075], [5.76645, -0.0, 9.61075], [5.76645, 1.92215, 7.6886], [3.8443, 3.8443, -0.0], [3.8443, 5.76645, 1.92215], [5.76645, 3.8443, 1.92215], [5.76645, 5.76645, -0.0], [3.8443, 3.8443, 3.8443], [3.8443, 5.76645, 5.76645], [5.76645, 3.8443, 5.76645], [5.76645, 5.76645, 3.8443], [3.8443, 3.8443, 7.6886], [3.8443, 5.76645, 9.61075], [5.76645, 3.8443, 9.61075], [5.76645, 5.76645, 7.6886], [3.8443, 7.6886, -0.0], [3.8443, 9.61075, 1.92215], [5.76645, 7.6886, 1.92215], [5.76645, 9.61075, -0.0], [3.8443, 7.6886, 3.8443], [3.8443, 9.61075, 5.76645], [5.76645, 7.6886, 5.76645], [5.76645, 9.61075, 3.8443], [3.8443, 7.6886, 7.6886], [3.8443, 9.61075, 9.61075], [5.76645, 7.6886, 9.61075], [5.76645, 9.61075, 7.6886], [7.6886, -0.0, -0.0], [7.6886, 1.92215, 1.92215], [9.61075, -0.0, 1.92215], [9.61075, 1.92215, -0.0], [7.6886, -0.0, 3.8443], [7.6886, 1.92215, 5.76645], [9.61075, -0.0, 5.76645], [9.61075, 1.92215, 3.8443], [7.6886, -0.0, 7.6886], [7.6886, 1.92215, 9.61075], [9.61075, -0.0, 9.61075], [9.61075, 1.92215, 7.6886], [7.6886, 3.8443, -0.0], [7.6886, 5.76645, 1.92215], [9.61075, 3.8443, 1.92215], [9.61075, 5.76645, -0.0], [7.6886, 3.8443, 3.8443], [7.6886, 5.76645, 5.76645], [9.61075, 3.8443, 5.76645], [9.61075, 5.76645, 3.8443], [7.6886, 3.8443, 7.6886], [7.6886, 5.76645, 9.61075], [9.61075, 3.8443, 9.61075], [9.61075, 5.76645, 7.6886], [7.6886, 7.6886, -0.0], [7.6886, 9.61075, 1.92215], [9.61075, 7.6886, 1.92215], [9.61075, 9.61075, -0.0], [7.6886, 7.6886, 3.8443], [7.6886, 9.61075, 5.76645], [9.61075, 7.6886, 5.76645], [9.61075, 9.61075, 3.8443], [7.6886, 7.6886, 7.6886], [7.6886, 9.61075, 9.61075], [9.61075, 7.6886, 9.61075], [9.61075, 9.61075, 7.6886]]}}, {"cell": "grain with one Ba", "site": "in place of one Ir, 12 neighbours at 2.83 Å and the next at 3.83", "energy_from_the_grain_eV": 0.0, "k_mesh": [6, 6, 6], "energy_eV": -1284471.818404478, "stress_GPa": [[-3.5168, -0.0, 0.0], [-0.0, -3.5168, -0.0], [0.0, -0.0, -3.5168]], "total_site_moment_bohr_magnetons": 0.0, "start_made_by": "relaxation in the learned potential PET-OMat", "start_angstrom": {"symbols": ["Ba", "Ir", "Ir", "Ir", "Ir", "Ir", "Ir", "Ir", "Ir", "Ir", "Ir", "Ir", "Ir", "Ir", "Ir", "Ir", "Ir", "Ir", "Ir", "Ir", "Ir", "Ir", "Ir", "Ir", "Ir", "Ir", "Ir", "Ir", "Ir", "Ir", "Ir", "Ir", "Ir", "Ir", "Ir", "Ir", "Ir", "Ir", "Ir", "Ir", "Ir", "Ir", "Ir", "Ir", "Ir", "Ir", "Ir", "Ir", "Ir", "Ir", "Ir", "Ir", "Ir", "Ir", "Ir", "Ir", "Ir", "Ir", "Ir", "Ir", "Ir", "Ir", "Ir", "Ir", "Ir", "Ir", "Ir", "Ir", "Ir", "Ir", "Ir", "Ir", "Ir", "Ir", "Ir", "Ir", "Ir", "Ir", "Ir", "Ir", "Ir", "Ir", "Ir", "Ir", "Ir", "Ir", "Ir", "Ir", "Ir", "Ir", "Ir", "Ir", "Ir", "Ir", "Ir", "Ir", "Ir", "Ir", "Ir", "Ir", "Ir", "Ir", "Ir", "Ir", "Ir", "Ir", "Ir", "Ir"], "cell": [[11.5329, 0.0, 0.0], [0.0, 11.5329, 0.0], [0.0, 0.0, 11.5329]], "positions": [[0.001142, 0.002503, 0.005775], [0.001142, 2.022301, 2.025573], [2.02094, 0.002503, 2.025573], [2.02094, 2.022301, 0.005775], [0.001142, 0.002503, 3.821023], [0.001142, 1.926086, 5.772225], [1.924724, 0.002503, 5.772225], [1.92878, 1.930142, 3.864984], [0.001142, 0.002503, 7.723427], [0.001142, 2.022301, 9.518877], [2.02094, 0.002503, 9.518877], [1.92878, 1.930142, 7.679466], [0.001142, 3.817751, 0.005775], [0.001142, 5.768953, 1.929358], [1.92878, 3.861712, 1.933414], [1.924724, 5.768953, 0.005775], [0.001142, 3.880126, 3.883398], [0.001142, 5.768953, 5.772225], [1.931498, 3.84826, 5.772225], [1.931498, 5.768953, 3.851532], [0.001142, 3.880126, 7.661052], [0.001142, 5.768953, 9.615092], [1.92878, 3.861712, 9.611036], [1.931498, 5.768953, 7.692918], [0.001142, 7.720155, 0.005775], [0.001142, 9.515605, 2.025573], [1.92878, 7.676194, 1.933414], [2.02094, 9.515605, 0.005775], [0.001142, 7.65778, 3.883398], [0.001142, 9.61182, 5.772225], [1.931498, 7.689646, 5.772225], [1.92878, 9.607764, 3.864984], [0.001142, 7.65778, 7.661052], [0.001142, 9.515605, 9.518877], [1.92878, 7.676194, 9.611036], [1.92878, 9.607764, 7.679466], [3.816389, 0.002503, 0.005775], [3.86035, 1.930142, 1.933414], [5.767592, 0.002503, 1.929358], [5.767592, 1.926086, 0.005775], [3.878765, 0.002503, 3.883398], [3.846898, 1.93286, 5.772225], [5.767592, 0.002503, 5.772225], [5.767592, 1.93286, 3.851532], [3.878765, 0.002503, 7.661052], [3.86035, 1.930142, 9.611036], [5.767592, 0.002503, 9.615092], [5.767592, 1.93286, 7.692918], [3.878765, 3.880126, 0.005775], [3.846898, 5.768953, 1.936132], [5.767592, 3.84826, 1.936132], [5.767592, 5.768953, 0.005775], [3.847979, 3.849341, 3.852613], [3.848211, 5.768953, 5.772225], [5.767592, 3.849572, 5.772225], [5.767592, 5.768953, 3.852844], [3.847979, 3.849341, 7.691838], [3.846898, 5.768953, 9.608319], [5.767592, 3.84826, 9.608319], [5.767592, 5.768953, 7.691606], [3.878765, 7.65778, 0.005775], [3.86035, 9.607764, 1.933414], [5.767592, 7.689646, 1.936132], [5.767592, 9.61182, 0.005775], [3.847979, 7.688566, 3.852613], [3.846898, 9.605046, 5.772225], [5.767592, 7.688334, 5.772225], [5.767592, 9.605046, 3.851532], [3.847979, 7.688566, 7.691838], [3.86035, 9.607764, 9.611036], [5.767592, 7.689646, 9.608319], [5.767592, 9.605046, 7.692918], [7.718794, 0.002503, 0.005775], [7.674833, 1.930142, 1.933414], [9.514243, 0.002503, 2.025573], [9.514243, 2.022301, 0.005775], [7.656419, 0.002503, 3.883398], [7.688285, 1.93286, 5.772225], [9.610459, 0.002503, 5.772225], [9.606403, 1.930142, 3.864984], [7.656419, 0.002503, 7.661052], [7.674833, 1.930142, 9.611036], [9.514243, 0.002503, 9.518877], [9.606403, 1.930142, 7.679466], [7.656419, 3.880126, 0.005775], [7.688285, 5.768953, 1.936132], [9.606403, 3.861712, 1.933414], [9.610459, 5.768953, 0.005775], [7.687204, 3.849341, 3.852613], [7.686973, 5.768953, 5.772225], [9.603685, 3.84826, 5.772225], [9.603685, 5.768953, 3.851532], [7.687204, 3.849341, 7.691838], [7.688285, 5.768953, 9.608319], [9.606403, 3.861712, 9.611036], [9.603685, 5.768953, 7.692918], [7.656419, 7.65778, 0.005775], [7.674833, 9.607764, 1.933414], [9.606403, 7.676194, 1.933414], [9.514243, 9.515605, 0.005775], [7.687204, 7.688566, 3.852613], [7.688285, 9.605046, 5.772225], [9.603685, 7.689646, 5.772225], [9.606403, 9.607764, 3.864984], [7.687204, 7.688566, 7.691838], [7.674833, 9.607764, 9.611036], [9.606403, 7.676194, 9.611036], [9.606403, 9.607764, 7.679466]]}, "relaxed_by_dft_angstrom": {"symbols": ["Ba", "Ir", "Ir", "Ir", "Ir", "Ir", "Ir", "Ir", "Ir", "Ir", "Ir", "Ir", "Ir", "Ir", "Ir", "Ir", "Ir", "Ir", "Ir", "Ir", "Ir", "Ir", "Ir", "Ir", "Ir", "Ir", "Ir", "Ir", "Ir", "Ir", "Ir", "Ir", "Ir", "Ir", "Ir", "Ir", "Ir", "Ir", "Ir", "Ir", "Ir", "Ir", "Ir", "Ir", "Ir", "Ir", "Ir", "Ir", "Ir", "Ir", "Ir", "Ir", "Ir", "Ir", "Ir", "Ir", "Ir", "Ir", "Ir", "Ir", "Ir", "Ir", "Ir", "Ir", "Ir", "Ir", "Ir", "Ir", "Ir", "Ir", "Ir", "Ir", "Ir", "Ir", "Ir", "Ir", "Ir", "Ir", "Ir", "Ir", "Ir", "Ir", "Ir", "Ir", "Ir", "Ir", "Ir", "Ir", "Ir", "Ir", "Ir", "Ir", "Ir", "Ir", "Ir", "Ir", "Ir", "Ir", "Ir", "Ir", "Ir", "Ir", "Ir", "Ir", "Ir", "Ir", "Ir", "Ir"], "cell": [[11.5329, 0.0, 0.0], [0.0, 11.5329, 0.0], [0.0, 0.0, 11.5329]], "positions": [[0.001142, 0.002503, 0.005775], [0.001142, 2.005312, 2.008584], [2.00395, 0.002503, 2.008584], [2.00395, 2.005312, 0.005775], [0.001142, 0.002503, 3.832953], [0.001142, 1.923296, 5.772225], [1.921935, 0.002503, 5.772225], [1.929838, 1.931199, 3.863741], [0.001142, 0.002503, 7.711498], [0.001142, 2.005312, 9.535867], [2.00395, 0.002503, 9.535867], [1.929838, 1.931199, 7.680709], [0.001142, 3.829681, 0.005775], [0.001142, 5.768953, 1.926568], [1.929838, 3.860469, 1.934471], [1.921935, 5.768953, 0.005775], [0.001142, 3.874867, 3.878139], [0.001142, 5.768953, 5.772225], [1.929924, 3.849537, 5.772225], [1.929924, 5.768953, 3.852809], [0.001142, 3.874867, 7.666311], [0.001142, 5.768953, 9.617882], [1.929838, 3.860469, 9.609979], [1.929924, 5.768953, 7.691641], [0.001142, 7.708226, 0.005775], [0.001142, 9.532595, 2.008584], [1.929838, 7.677437, 1.934471], [2.00395, 9.532595, 0.005775], [0.001142, 7.663039, 3.878139], [0.001142, 9.61461, 5.772225], [1.929924, 7.688369, 5.772225], [1.929838, 9.606707, 3.863741], [0.001142, 7.663039, 7.666311], [0.001142, 9.532595, 9.535867], [1.929838, 7.677437, 9.609979], [1.929838, 9.606707, 7.680709], [3.828319, 0.002503, 0.005775], [3.859108, 1.931199, 1.934471], [5.767592, 0.002503, 1.926568], [5.767592, 1.923296, 0.005775], [3.873505, 0.002503, 3.878139], [3.848176, 1.931286, 5.772225], [5.767592, 0.002503, 5.772225], [5.767592, 1.931286, 3.852809], [3.873505, 0.002503, 7.666311], [3.859108, 1.931199, 9.609979], [5.767592, 0.002503, 9.617882], [5.767592, 1.931286, 7.691641], [3.873505, 3.874867, 0.005775], [3.848176, 5.768953, 1.934558], [5.767592, 3.849537, 1.934558], [5.767592, 5.768953, 0.005775], [3.84701, 3.848371, 3.851643], [3.84957, 5.768953, 5.772225], [5.767592, 3.850931, 5.772225], [5.767592, 5.768953, 3.854203], [3.84701, 3.848371, 7.692807], [3.848176, 5.768953, 9.609892], [5.767592, 3.849537, 9.609892], [5.767592, 5.768953, 7.690247], [3.873505, 7.663039, 0.005775], [3.859108, 9.606707, 1.934471], [5.767592, 7.688369, 1.934558], [5.767592, 9.61461, 0.005775], [3.84701, 7.689535, 3.851643], [3.848176, 9.60662, 5.772225], [5.767592, 7.686975, 5.772225], [5.767592, 9.60662, 3.852809], [3.84701, 7.689535, 7.692807], [3.859108, 9.606707, 9.609979], [5.767592, 7.688369, 9.609892], [5.767592, 9.60662, 7.691641], [7.706864, 0.002503, 0.005775], [7.676075, 1.931199, 1.934471], [9.531233, 0.002503, 2.008584], [9.531233, 2.005312, 0.005775], [7.661678, 0.002503, 3.878139], [7.687007, 1.931286, 5.772225], [9.613249, 0.002503, 5.772225], [9.605346, 1.931199, 3.863741], [7.661678, 0.002503, 7.666311], [7.676075, 1.931199, 9.609979], [9.531233, 0.002503, 9.535867], [9.605346, 1.931199, 7.680709], [7.661678, 3.874867, 0.005775], [7.687007, 5.768953, 1.934558], [9.605346, 3.860469, 1.934471], [9.613249, 5.768953, 0.005775], [7.688173, 3.848371, 3.851643], [7.685614, 5.768953, 5.772225], [9.605259, 3.849537, 5.772225], [9.605259, 5.768953, 3.852809], [7.688173, 3.848371, 7.692807], [7.687007, 5.768953, 9.609892], [9.605346, 3.860469, 9.609979], [9.605259, 5.768953, 7.691641], [7.661678, 7.663039, 0.005775], [7.676075, 9.606707, 1.934471], [9.605346, 7.677437, 1.934471], [9.531233, 9.532595, 0.005775], [7.688173, 7.689535, 3.851643], [7.687007, 9.60662, 5.772225], [9.605259, 7.688369, 5.772225], [9.605346, 9.606707, 3.863741], [7.688173, 7.689535, 7.692807], [7.676075, 9.606707, 9.609979], [9.605346, 7.677437, 9.609979], [9.605346, 9.606707, 7.680709]]}}, {"cell": "clean Σ5(210) tilt boundary", "k_mesh": [4, 4, 2], "energy_eV": -1051473.5005912539, "stress_GPa": [[4.3526, 0.0093, -0.1325], [0.0093, 4.9771, -0.5506], [-0.1325, -0.5506, -0.8542]], "total_site_moment_bohr_magnetons": 0.0, "start_made_by": "relaxation in the learned potential PET-OMat", "start_angstrom": {"symbols": ["Ir", "Ir", "Ir", "Ir", "Ir", "Ir", "Ir", "Ir", "Ir", "Ir", "Ir", "Ir", "Ir", "Ir", "Ir", "Ir", "Ir", "Ir", "Ir", "Ir", "Ir", "Ir", "Ir", "Ir", "Ir", "Ir", "Ir", "Ir", "Ir", "Ir", "Ir", "Ir", "Ir", "Ir", "Ir", "Ir", "Ir", "Ir", "Ir", "Ir", "Ir", "Ir", "Ir", "Ir", "Ir", "Ir", "Ir", "Ir", "Ir", "Ir", "Ir", "Ir", "Ir", "Ir", "Ir", "Ir", "Ir", "Ir", "Ir", "Ir", "Ir", "Ir", "Ir", "Ir", "Ir", "Ir", "Ir", "Ir", "Ir", "Ir", "Ir", "Ir", "Ir", "Ir", "Ir", "Ir", "Ir", "Ir", "Ir", "Ir", "Ir", "Ir", "Ir", "Ir", "Ir", "Ir", "Ir", "Ir"], "cell": [[7.6886, 0.0, 0.0], [0.0, 8.596116, 0.0], [1.890114, -0.787977, 19.69206]], "positions": [[5.745089, 3.503248, 15.555771], [5.747424, 0.955729, 16.19717], [3.823644, 2.66085, 17.117439], [3.823365, 0.11737, 18.029207], [5.74536, 1.806899, 18.804414], [9.588914, -0.77176, 19.70333], [1.931605, 1.735617, 0.910186], [3.853599, 3.425146, 1.685393], [3.85332, 0.881667, 2.597161], [1.929541, 2.586787, 3.51743], [1.931875, 0.039269, 4.158829], [3.830864, 1.742707, 14.346239], [5.760221, 3.463011, 13.145209], [1.914911, 0.926556, 12.472252], [3.837182, 2.613787, 11.614304], [3.838353, 0.076797, 10.681749], [1.916332, 1.771258, 9.8573], [3.838612, 3.46572, 9.032851], [3.839782, 0.92873, 8.100296], [5.762053, 2.61596, 7.242348], [1.916743, 0.079505, 6.569391], [3.8461, 1.79981, 5.368361], [7.667239, 7.801306, 15.555771], [7.669574, 5.253787, 16.19717], [5.745794, 6.958908, 17.117439], [5.745515, 4.415428, 18.029207], [7.66751, 6.104957, 18.804414], [3.822464, 3.526299, 19.70333], [3.853755, 6.033675, 0.910186], [5.775749, 7.723204, 1.685393], [5.77547, 5.179725, 2.597161], [3.851691, 6.884845, 3.51743], [3.854025, 4.337327, 4.158829], [5.753014, 6.040765, 14.346239], [7.682371, 7.761069, 13.145209], [3.837061, 5.224614, 12.472252], [5.759332, 6.911845, 11.614304], [5.760503, 4.374855, 10.681749], [3.838482, 6.069316, 9.8573], [5.760762, 7.763778, 9.032851], [5.761932, 5.226788, 8.100296], [7.684203, 6.914018, 7.242348], [3.838893, 4.377563, 6.569391], [5.76825, 6.097868, 5.368361], [1.900789, 3.503248, 15.555771], [1.903124, 0.955729, 16.19717], [7.667944, 2.66085, 17.117439], [7.667665, 0.11737, 18.029207], [1.90106, 1.806899, 18.804414], [5.744614, -0.77176, 19.70333], [5.775905, 1.735617, 0.910186], [7.697899, 3.425146, 1.685393], [7.69762, 0.881667, 2.597161], [5.773841, 2.586787, 3.51743], [5.776175, 0.039269, 4.158829], [7.675164, 1.742707, 14.346239], [1.915921, 3.463011, 13.145209], [5.759211, 0.926556, 12.472252], [7.681482, 2.613787, 11.614304], [7.682653, 0.076797, 10.681749], [5.760632, 1.771258, 9.8573], [7.682912, 3.46572, 9.032851], [7.684082, 0.92873, 8.100296], [1.917753, 2.61596, 7.242348], [5.761043, 0.079505, 6.569391], [7.6904, 1.79981, 5.368361], [3.822939, 7.801306, 15.555771], [3.825274, 5.253787, 16.19717], [1.901494, 6.958908, 17.117439], [1.901215, 4.415428, 18.029207], [3.82321, 6.104957, 18.804414], [7.666764, 3.526299, 19.70333], [7.698055, 6.033675, 0.910186], [1.931449, 7.723204, 1.685393], [1.93117, 5.179725, 2.597161], [7.695991, 6.884845, 3.51743], [7.698325, 4.337327, 4.158829], [1.908714, 6.040765, 14.346239], [3.838071, 7.761069, 13.145209], [7.681361, 5.224614, 12.472252], [1.915032, 6.911845, 11.614304], [1.916203, 4.374855, 10.681749], [7.682782, 6.069316, 9.8573], [1.916462, 7.763778, 9.032851], [1.917632, 5.226788, 8.100296], [3.839903, 6.914018, 7.242348], [7.683193, 4.377563, 6.569391], [1.92395, 6.097868, 5.368361]]}, "relaxed_by_dft_angstrom": {"symbols": ["Ir", "Ir", "Ir", "Ir", "Ir", "Ir", "Ir", "Ir", "Ir", "Ir", "Ir", "Ir", "Ir", "Ir", "Ir", "Ir", "Ir", "Ir", "Ir", "Ir", "Ir", "Ir", "Ir", "Ir", "Ir", "Ir", "Ir", "Ir", "Ir", "Ir", "Ir", "Ir", "Ir", "Ir", "Ir", "Ir", "Ir", "Ir", "Ir", "Ir", "Ir", "Ir", "Ir", "Ir", "Ir", "Ir", "Ir", "Ir", "Ir", "Ir", "Ir", "Ir", "Ir", "Ir", "Ir", "Ir", "Ir", "Ir", "Ir", "Ir", "Ir", "Ir", "Ir", "Ir", "Ir", "Ir", "Ir", "Ir", "Ir", "Ir", "Ir", "Ir", "Ir", "Ir", "Ir", "Ir", "Ir", "Ir", "Ir", "Ir", "Ir", "Ir", "Ir", "Ir", "Ir", "Ir", "Ir", "Ir"], "cell": [[7.6886, 0.0, 0.0], [0.0, 8.596116, 0.0], [1.890114, -0.787977, 19.69206]], "positions": [[5.74507, 3.507151, 15.552543], [5.747005, 0.956034, 16.211395], [3.823816, 2.675228, 17.130633], [3.823173, 0.119091, 18.03017], [5.745044, 1.812595, 18.803664], [9.588914, -0.771759, 19.70333], [1.93192, 1.729922, 0.910936], [3.853791, 3.423425, 1.68443], [3.853148, 0.867288, 2.583967], [1.929959, 2.586482, 3.503205], [1.931894, 0.035366, 4.162057], [3.831095, 1.735178, 14.336162], [5.760134, 3.450643, 13.148311], [1.9144, 0.919624, 12.457436], [3.837119, 2.622709, 11.604818], [3.838188, 0.066675, 10.683471], [1.916332, 1.771258, 9.8573], [3.838776, 3.475842, 9.031129], [3.839846, 0.919807, 8.109782], [5.762564, 2.622892, 7.257164], [1.91683, 0.091873, 6.566289], [3.84587, 1.807338, 5.378438], [7.66722, 7.805209, 15.552543], [7.669155, 5.254092, 16.211395], [5.745966, 6.973286, 17.130633], [5.745323, 4.417149, 18.03017], [7.667194, 6.110653, 18.803664], [3.822464, 3.526299, 19.70333], [3.85407, 6.02798, 0.910936], [5.775941, 7.721483, 1.68443], [5.775298, 5.165346, 2.583967], [3.852109, 6.88454, 3.503205], [3.854044, 4.333424, 4.162057], [5.753245, 6.033236, 14.336162], [7.682284, 7.748701, 13.148311], [3.83655, 5.217682, 12.457436], [5.759269, 6.920767, 11.604818], [5.760338, 4.364733, 10.683471], [3.838482, 6.069316, 9.8573], [5.760926, 7.7739, 9.031129], [5.761996, 5.217865, 8.109782], [7.684714, 6.92095, 7.257164], [3.83898, 4.389931, 6.566289], [5.76802, 6.105396, 5.378438], [1.90077, 3.507151, 15.552543], [1.902705, 0.956034, 16.211395], [7.668116, 2.675228, 17.130633], [7.667473, 0.119091, 18.03017], [1.900744, 1.812595, 18.803664], [5.744614, -0.771759, 19.70333], [5.77622, 1.729922, 0.910936], [7.698091, 3.423425, 1.68443], [7.697448, 0.867288, 2.583967], [5.774259, 2.586482, 3.503205], [5.776194, 0.035366, 4.162057], [7.675395, 1.735178, 14.336162], [1.915834, 3.450643, 13.148311], [5.7587, 0.919624, 12.457436], [7.681419, 2.622709, 11.604818], [7.682488, 0.066675, 10.683471], [5.760632, 1.771258, 9.8573], [7.683076, 3.475842, 9.031129], [7.684146, 0.919807, 8.109782], [1.918264, 2.622892, 7.257164], [5.76113, 0.091873, 6.566289], [7.69017, 1.807338, 5.378438], [3.82292, 7.805209, 15.552543], [3.824855, 5.254092, 16.211395], [1.901666, 6.973286, 17.130633], [1.901023, 4.417149, 18.03017], [3.822894, 6.110653, 18.803664], [7.666764, 3.526299, 19.70333], [7.69837, 6.02798, 0.910936], [1.931641, 7.721483, 1.68443], [1.930998, 5.165346, 2.583967], [7.696409, 6.88454, 3.503205], [7.698344, 4.333424, 4.162057], [1.908945, 6.033236, 14.336162], [3.837984, 7.748701, 13.148311], [7.68085, 5.217682, 12.457436], [1.914969, 6.920767, 11.604818], [1.916038, 4.364733, 10.683471], [7.682782, 6.069316, 9.8573], [1.916626, 7.7739, 9.031129], [1.917696, 5.217865, 8.109782], [3.840414, 6.92095, 7.257164], [7.68328, 4.389931, 6.566289], [1.92372, 6.105396, 5.378438]]}}, {"cell": "Σ5(210) tilt boundary with one Ba", "site": "in place of one Ir, 0.0 Å from site 3, 12 neighbours at 2.95–3.02 Å and the next at 3.84", "energy_from_the_grain_eV": -3.731, "k_mesh": [4, 4, 2], "energy_eV": -1045487.2682133373, "stress_GPa": [[0.7257, 0.0104, -0.1296], [0.0104, 1.3077, -0.4084], [-0.1296, -0.4084, -6.1374]], "total_site_moment_bohr_magnetons": 0.0, "start_made_by": "relaxation in the learned potential PET-OMat", "start_angstrom": {"symbols": ["Ir", "Ir", "Ir", "Ir", "Ir", "Ir", "Ir", "Ir", "Ir", "Ir", "Ir", "Ir", "Ir", "Ir", "Ir", "Ir", "Ir", "Ir", "Ir", "Ir", "Ir", "Ir", "Ir", "Ir", "Ir", "Ir", "Ir", "Ir", "Ir", "Ir", "Ir", "Ir", "Ir", "Ir", "Ir", "Ir", "Ir", "Ir", "Ir", "Ir", "Ir", "Ir", "Ir", "Ir", "Ir", "Ir", "Ir", "Ir", "Ir", "Ir", "Ir", "Ir", "Ir", "Ir", "Ir", "Ir", "Ir", "Ir", "Ir", "Ir", "Ir", "Ir", "Ir", "Ir", "Ir", "Ir", "Ir", "Ir", "Ir", "Ir", "Ir", "Ir", "Ir", "Ir", "Ir", "Ir", "Ir", "Ir", "Ir", "Ir", "Ir", "Ir", "Ir", "Ir", "Ir", "Ir", "Ir", "Ba"], "cell": [[7.6886, 0.0, 0.0], [0.0, 8.596116, 0.0], [1.890114, -0.787977, 19.69206]], "positions": [[5.744401, 3.514818, 15.551081], [5.752342, 0.959713, 16.199904], [3.824582, 2.675383, 17.111069], [3.824316, 0.127701, 18.01376], [5.748342, 1.816435, 18.773556], [9.594728, -0.759622, 19.676819], [1.932715, 1.736428, 0.879916], [3.851316, 3.435403, 1.638018], [3.867313, 0.89154, 2.553549], [1.931161, 2.701334, 3.468782], [1.931501, 0.192583, 4.129842], [3.83188, 1.736329, 14.348312], [5.759387, 3.42985, 13.168928], [1.913896, 0.901802, 12.492635], [3.837467, 2.602243, 11.648574], [3.830686, 0.058104, 10.721255], [1.915349, 1.758548, 9.901897], [3.838057, 3.465543, 9.093223], [3.84903, 0.921048, 8.154099], [5.761625, 2.567366, 7.347249], [1.917211, 0.212522, 6.603843], [3.824797, 1.833237, 5.379361], [7.668249, 7.809187, 15.552759], [7.670464, 5.258005, 16.200035], [5.743606, 6.979604, 17.113916], [5.747635, 4.427892, 17.997784], [7.667755, 6.116523, 18.766174], [3.823294, 3.512482, 19.632844], [3.840739, 6.03914, 0.850072], [5.776836, 7.762602, 1.59607], [5.776018, 5.173663, 2.492529], [3.944, 6.931894, 3.338822], [3.970713, 4.301061, 4.133116], [5.75122, 6.039342, 14.352106], [7.688626, 7.737564, 13.167069], [3.835233, 5.201645, 12.519854], [5.758135, 6.896848, 11.666362], [5.759732, 4.354953, 10.732432], [3.828699, 6.05285, 9.935544], [5.760267, 7.790373, 9.133845], [5.7608, 5.210599, 8.199077], [7.612909, 6.949409, 7.435763], [3.952035, 4.318299, 6.600172], [5.766937, 6.087281, 5.38786], [1.902808, 3.516598, 15.552034], [1.899705, 0.960167, 16.199372], [7.669164, 2.679431, 17.111369], [7.668609, 0.12723, 18.003712], [1.899119, 1.816406, 18.773242], [5.740263, -0.759676, 19.677304], [5.777191, 1.747147, 0.853835], [7.702466, 3.436112, 1.637035], [7.684989, 0.892928, 2.553658], [5.774366, 2.547719, 3.43132], [5.776657, 0.034585, 4.166316], [7.673756, 1.733732, 14.340589], [1.914038, 3.422635, 13.171829], [5.75716, 0.900664, 12.508797], [7.679358, 2.60143, 11.64822], [7.687793, 0.057825, 10.720136], [5.759805, 1.759268, 9.92957], [7.682498, 3.465666, 9.091785], [7.673684, 0.920779, 8.15227], [1.917156, 2.707158, 7.320056], [5.75983, 0.058043, 6.581246], [7.711281, 1.831365, 5.376469], [3.823428, 7.815958, 15.556251], [3.825682, 5.261436, 16.204866], [1.905869, 6.979274, 17.114278], [1.900791, 4.428931, 17.999921], [3.824011, 6.124518, 18.786842], [7.667213, 3.536563, 19.664358], [7.713027, 6.039093, 0.849565], [1.93214, 7.729622, 1.710487], [1.931876, 5.12712, 2.47431], [7.607761, 6.932396, 3.336792], [7.578405, 4.297812, 4.134019], [1.909912, 6.041079, 14.349799], [3.829012, 7.737012, 13.168829], [7.679954, 5.201956, 12.519711], [1.91456, 6.912772, 11.635268], [1.914666, 4.336367, 10.762633], [7.690602, 6.053372, 9.935017], [1.915495, 7.762754, 9.028141], [1.916538, 5.16435, 8.231436], [3.9096, 6.951704, 7.437233], [7.569419, 4.319955, 6.599643], [1.923221, 6.105139, 5.376297]]}, "relaxed_by_dft_angstrom": {"symbols": ["Ir", "Ir", "Ir", "Ir", "Ir", "Ir", "Ir", "Ir", "Ir", "Ir", "Ir", "Ir", "Ir", "Ir", "Ir", "Ir", "Ir", "Ir", "Ir", "Ir", "Ir", "Ir", "Ir", "Ir", "Ir", "Ir", "Ir", "Ir", "Ir", "Ir", "Ir", "Ir", "Ir", "Ir", "Ir", "Ir", "Ir", "Ir", "Ir", "Ir", "Ir", "Ir", "Ir", "Ir", "Ir", "Ir", "Ir", "Ir", "Ir", "Ir", "Ir", "Ir", "Ir", "Ir", "Ir", "Ir", "Ir", "Ir", "Ir", "Ir", "Ir", "Ir", "Ir", "Ir", "Ir", "Ir", "Ir", "Ir", "Ir", "Ir", "Ir", "Ir", "Ir", "Ir", "Ir", "Ir", "Ir", "Ir", "Ir", "Ir", "Ir", "Ir", "Ir", "Ir", "Ir", "Ir", "Ir", "Ba"], "cell": [[7.6886, 0.0, 0.0], [0.0, 8.596116, 0.0], [1.890114, -0.787977, 19.69206]], "positions": [[5.742371, 3.516851, 15.552193], [5.750907, 0.961854, 16.202346], [3.822043, 2.680848, 17.112981], [3.822349, 0.133203, 18.013423], [5.74581, 1.822339, 18.778652], [9.594816, -0.754859, 19.681172], [1.931027, 1.745977, 0.879703], [3.849799, 3.442656, 1.645104], [3.867698, 0.89888, 2.555496], [1.929212, 2.697316, 3.465554], [1.930186, 0.202986, 4.13677], [3.832072, 1.730849, 14.344704], [5.761624, 3.42706, 13.169478], [1.915208, 0.899457, 12.492973], [3.839007, 2.599154, 11.646013], [3.831384, 0.051292, 10.71715], [1.917072, 1.753634, 9.904785], [3.838967, 3.45678, 9.088161], [3.852452, 0.915188, 8.150659], [5.762811, 2.570158, 7.342039], [1.918659, 0.202537, 6.595184], [3.83022, 1.824857, 5.376335], [7.667134, 7.808173, 15.554959], [7.667577, 5.260845, 16.20181], [5.739689, 6.984542, 17.120339], [5.747127, 4.430616, 18.001681], [7.665593, 6.120097, 18.771026], [3.822527, 3.524414, 19.636955], [3.843693, 6.04404, 0.854695], [5.77545, 7.768125, 1.603465], [5.774579, 5.185301, 2.518788], [3.935809, 6.935237, 3.34849], [3.95195, 4.304208, 4.141228], [5.754026, 6.037258, 14.344243], [7.690201, 7.734066, 13.164594], [3.837644, 5.195808, 12.514636], [5.759996, 6.893328, 11.659083], [5.761297, 4.348222, 10.727212], [3.83241, 6.045638, 9.929829], [5.761489, 7.774801, 9.124625], [5.762827, 5.205113, 8.185832], [7.619029, 6.939116, 7.422515], [3.936058, 4.308449, 6.598262], [5.768696, 6.09153, 5.375492], [1.900074, 3.51633, 15.5537], [1.89806, 0.961431, 16.201613], [7.667839, 2.683054, 17.113666], [7.666594, 0.134624, 18.004558], [1.898217, 1.822744, 18.779082], [5.737504, -0.755233, 19.682188], [5.775208, 1.754321, 0.855303], [7.700154, 3.442819, 1.644492], [7.68135, 0.899079, 2.555829], [5.773735, 2.55971, 3.434732], [5.774572, 0.047023, 4.166213], [7.676204, 1.727748, 14.342325], [1.917101, 3.422242, 13.171212], [5.759107, 0.897274, 12.509005], [7.681414, 2.598409, 11.6458], [7.690575, 0.051466, 10.715298], [5.761406, 1.751967, 9.924859], [7.684382, 3.457225, 9.087894], [7.672899, 0.915232, 8.149444], [1.918246, 2.693087, 7.312043], [5.761658, 0.054093, 6.578206], [7.707422, 1.825633, 5.374571], [3.821264, 7.817731, 15.556729], [3.825071, 5.263894, 16.204292], [1.906607, 6.982522, 17.119816], [1.898089, 4.432713, 18.005467], [3.822995, 6.127475, 18.796092], [7.665789, 3.542569, 19.672677], [7.707257, 6.044682, 0.854153], [1.930941, 7.735258, 1.713505], [1.930391, 5.142102, 2.504757], [7.612623, 6.935951, 3.347736], [7.596144, 4.302961, 4.141011], [1.908886, 6.036676, 14.353755], [3.832066, 7.731784, 13.166763], [7.681053, 5.195704, 12.515801], [1.916041, 6.908506, 11.629534], [1.916178, 4.332894, 10.758884], [7.690251, 6.04616, 9.929437], [1.917432, 7.752692, 9.026546], [1.917876, 5.166167, 8.200925], [3.90596, 6.939174, 7.424102], [7.589596, 4.309016, 6.598362], [1.924157, 6.121067, 5.362725]]}}, {"cell": "Σ5(210) tilt boundary with one Ba", "site": "in place of one Ir, 0.6 Å from site 4, 16 neighbours at 2.79–3.69 Å and the next at 3.89", "energy_from_the_grain_eV": -3.537, "k_mesh": [4, 4, 2], "energy_eV": -1045487.2083638381, "stress_GPa": [[0.4762, 0.0244, -0.12], [0.0244, 0.0854, 0.4099], [-0.12, 0.4099, -4.142]], "total_site_moment_bohr_magnetons": 0.0, "start_made_by": "relaxation in the learned potential PET-OMat", "start_angstrom": {"symbols": ["Ir", "Ir", "Ir", "Ir", "Ir", "Ir", "Ir", "Ir", "Ir", "Ir", "Ir", "Ir", "Ir", "Ir", "Ir", "Ir", "Ir", "Ir", "Ir", "Ir", "Ir", "Ir", "Ir", "Ir", "Ir", "Ir", "Ir", "Ir", "Ir", "Ir", "Ir", "Ir", "Ir", "Ir", "Ir", "Ir", "Ir", "Ir", "Ir", "Ir", "Ir", "Ir", "Ir", "Ir", "Ir", "Ba", "Ir", "Ir", "Ir", "Ir", "Ir", "Ir", "Ir", "Ir", "Ir", "Ir", "Ir", "Ir", "Ir", "Ir", "Ir", "Ir", "Ir", "Ir", "Ir", "Ir", "Ir", "Ir", "Ir", "Ir", "Ir", "Ir", "Ir", "Ir", "Ir", "Ir", "Ir", "Ir", "Ir", "Ir", "Ir", "Ir", "Ir", "Ir", "Ir", "Ir", "Ir", "Ir"], "cell": [[7.6886, 0.0, 0.0], [0.0, 8.596116, 0.0], [1.890114, -0.787977, 19.69206]], "positions": [[5.748438, 3.406675, 15.592269], [5.744882, 0.865234, 16.22224], [3.82567, 2.638739, 17.209571], [3.831664, -0.002941, 18.061047], [5.747988, 1.705712, 18.820807], [9.590714, -0.853902, 19.711987], [1.934841, 1.640779, 0.933752], [3.856201, 3.331236, 1.710538], [3.855602, 0.801601, 2.630913], [1.93271, 2.518853, 3.533644], [1.929421, -0.045574, 4.183819], [4.063762, 1.966794, 14.135282], [5.756553, 3.622266, 13.090796], [1.913428, 1.020551, 12.367431], [3.827037, 2.739936, 11.558148], [3.826436, 0.166305, 10.662134], [1.913715, 1.886761, 9.81288], [3.840936, 3.586658, 9.003461], [3.83797, 1.015814, 8.09484], [5.761383, 2.713407, 7.24038], [1.914441, 0.192901, 6.569717], [3.842535, 1.818531, 5.42511], [7.479904, 7.540829, 15.575267], [7.610906, 5.135192, 16.314992], [5.74847, 6.887055, 17.32142], [5.74777, 4.321949, 18.085202], [7.692302, 5.995739, 18.876346], [3.822753, 3.42891, 19.763425], [3.856576, 5.934141, 0.959512], [5.775494, 7.637222, 1.716903], [5.773106, 5.090008, 2.626091], [3.853277, 6.81862, 3.536326], [3.856875, 4.24083, 4.186034], [5.75162, 5.912263, 14.334239], [7.683215, 7.906181, 13.182932], [3.826069, 5.334363, 12.439846], [5.757083, 7.023765, 11.592009], [5.757347, 4.48101, 10.649235], [3.831644, 6.178076, 9.860453], [5.758376, 7.87972, 9.022829], [5.760094, 5.320145, 8.10038], [7.68418, 7.00941, 7.252406], [3.835856, 4.504979, 6.566527], [5.763877, 6.12627, 5.422427], [1.902769, 3.717491, 15.555794], [1.908531, 0.79958, 15.626559], [7.670085, 2.636244, 17.207152], [7.662943, -0.002919, 18.060547], [1.902954, 1.702036, 18.828874], [5.746488, -0.856201, 19.788774], [5.778457, 1.641079, 0.933696], [7.700257, 3.331555, 1.733796], [7.699927, 0.790047, 2.601792], [5.775322, 2.519027, 3.533732], [5.784866, -0.044473, 4.184505], [7.444335, 1.96779, 14.140246], [1.912585, 3.52408, 13.161661], [5.756566, 0.98073, 12.352954], [7.68715, 2.73973, 11.559725], [7.688969, 0.167009, 10.661391], [5.757946, 1.87124, 9.823451], [7.675893, 3.585478, 9.005161], [7.681178, 1.015733, 8.094808], [1.915311, 2.713336, 7.242015], [5.758361, 0.189822, 6.572276], [7.685621, 1.812769, 5.416674], [4.017088, 7.536835, 15.576834], [3.885148, 5.132817, 16.3137], [1.903379, 6.81264, 17.177931], [1.902341, 4.260672, 18.114687], [3.802413, 5.995644, 18.875095], [7.670231, 3.428421, 19.762871], [7.700823, 5.936691, 0.981096], [1.936681, 7.637095, 1.716445], [1.938057, 5.089292, 2.625532], [7.698854, 6.818718, 3.531502], [7.701684, 4.243911, 4.183029], [1.908957, 6.155444, 14.292712], [3.83085, 7.905733, 13.183912], [7.68582, 5.334889, 12.439634], [1.912962, 7.044234, 11.602674], [1.91338, 4.468423, 10.681997], [7.684448, 6.178146, 9.860485], [1.914399, 7.871761, 9.01123], [1.915114, 5.310287, 8.116127], [3.836694, 7.009709, 7.253138], [7.681922, 4.50506, 6.565512], [1.919948, 6.125296, 5.428529]]}, "relaxed_by_dft_angstrom": {"symbols": ["Ir", "Ir", "Ir", "Ir", "Ir", "Ir", "Ir", "Ir", "Ir", "Ir", "Ir", "Ir", "Ir", "Ir", "Ir", "Ir", "Ir", "Ir", "Ir", "Ir", "Ir", "Ir", "Ir", "Ir", "Ir", "Ir", "Ir", "Ir", "Ir", "Ir", "Ir", "Ir", "Ir", "Ir", "Ir", "Ir", "Ir", "Ir", "Ir", "Ir", "Ir", "Ir", "Ir", "Ir", "Ir", "Ba", "Ir", "Ir", "Ir", "Ir", "Ir", "Ir", "Ir", "Ir", "Ir", "Ir", "Ir", "Ir", "Ir", "Ir", "Ir", "Ir", "Ir", "Ir", "Ir", "Ir", "Ir", "Ir", "Ir", "Ir", "Ir", "Ir", "Ir", "Ir", "Ir", "Ir", "Ir", "Ir", "Ir", "Ir", "Ir", "Ir", "Ir", "Ir", "Ir", "Ir", "Ir", "Ir"], "cell": [[7.6886, 0.0, 0.0], [0.0, 8.596116, 0.0], [1.890114, -0.787977, 19.69206]], "positions": [[5.748246, 3.41065, 15.594021], [5.748397, 0.861057, 16.220358], [3.826391, 2.612456, 17.19137], [3.826413, -0.009368, 18.053421], [5.746674, 1.698206, 18.814866], [9.590325, -0.858245, 19.710613], [1.932233, 1.630942, 0.923437], [3.855196, 3.318566, 1.700121], [3.854633, 0.796276, 2.622683], [1.933143, 2.511483, 3.535073], [1.932211, -0.055447, 4.182857], [4.04676, 1.98091, 14.154835], [5.756466, 3.627307, 13.091948], [1.913812, 1.031757, 12.386123], [3.831912, 2.749315, 11.567572], [3.831402, 0.179423, 10.671355], [1.915451, 1.89686, 9.81748], [3.840951, 3.593788, 9.003307], [3.83869, 1.028379, 8.091831], [5.760546, 2.721976, 7.243757], [1.912475, 0.203812, 6.570493], [3.845486, 1.82169, 5.433958], [7.513548, 7.529219, 15.57842], [7.623373, 5.127372, 16.299375], [5.747771, 6.881978, 17.293882], [5.746443, 4.324761, 18.074501], [7.685335, 5.984272, 18.867445], [3.822237, 3.419602, 19.756668], [3.855761, 5.923134, 0.959957], [5.776908, 7.625801, 1.711637], [5.774917, 5.081076, 2.6252], [3.852171, 6.808412, 3.540654], [3.856419, 4.2299, 4.187004], [5.751613, 5.937126, 14.337193], [7.686765, 7.914041, 13.186569], [3.824515, 5.340024, 12.449165], [5.757422, 7.030942, 11.605151], [5.758508, 4.495369, 10.653183], [3.832103, 6.185895, 9.864204], [5.758512, 7.887482, 9.021741], [5.760309, 5.33169, 8.101013], [7.685489, 7.018334, 7.25593], [3.837443, 4.512448, 6.565874], [5.763424, 6.140272, 5.435049], [1.900618, 3.667146, 15.555872], [1.906691, 0.790869, 15.603686], [7.668655, 2.611343, 17.190371], [7.667149, -0.009566, 18.052721], [1.902571, 1.694582, 18.824051], [5.746028, -0.875424, 19.782641], [5.778984, 1.630307, 0.922378], [7.699081, 3.322251, 1.736005], [7.699642, 0.781479, 2.598892], [5.773983, 2.511813, 3.533312], [5.780916, -0.05342, 4.182681], [7.464455, 1.987881, 14.160024], [1.913674, 3.549103, 13.1543], [5.7582, 0.995902, 12.377199], [7.682878, 2.748895, 11.567331], [7.686091, 0.180145, 10.6712], [5.758101, 1.879035, 9.83394], [7.677684, 3.592857, 9.006133], [7.681083, 1.028951, 8.095774], [1.915968, 2.722272, 7.245365], [5.761333, 0.196665, 6.573073], [7.683318, 1.823983, 5.434555], [3.984223, 7.528668, 15.579762], [3.869925, 5.126729, 16.296067], [1.902742, 6.814236, 17.195173], [1.902241, 4.249242, 18.100957], [3.808244, 5.984129, 18.866417], [7.669277, 3.419047, 19.7571], [7.699937, 5.92414, 0.970138], [1.933604, 7.626067, 1.71106], [1.935185, 5.080445, 2.624129], [7.697858, 6.808909, 3.530272], [7.701261, 4.232766, 4.185981], [1.910922, 6.133568, 14.294096], [3.829436, 7.91381, 13.186362], [7.689409, 5.3407, 12.449321], [1.91358, 7.055997, 11.601863], [1.914244, 4.4828, 10.676069], [7.684961, 6.185763, 9.865205], [1.915465, 7.881977, 9.019183], [1.915095, 5.324829, 8.11035], [3.835647, 7.017273, 7.256138], [7.680684, 4.514789, 6.56517], [1.920988, 6.142021, 5.442212]]}}, {"cell": "Σ5(210) tilt boundary with one Ba", "site": "in place of one Ir, with the grains slid, 18 neighbours at 2.86–3.64 Å and the next at 4.26", "energy_from_the_grain_eV": -3.524, "k_mesh": [4, 4, 2], "energy_eV": -1045486.8752055834, "stress_GPa": [[-2.9953, 0.7576, -2.5118], [0.7576, -0.2552, -0.5384], [-2.5118, -0.5384, -8.0393]], "total_site_moment_bohr_magnetons": 0.0, "start_made_by": "relaxation in the learned potential PET-OMat", "start_angstrom": {"symbols": ["Ir", "Ir", "Ir", "Ir", "Ir", "Ir", "Ir", "Ir", "Ba", "Ir", "Ir", "Ir", "Ir", "Ir", "Ir", "Ir", "Ir", "Ir", "Ir", "Ir", "Ir", "Ir", "Ir", "Ir", "Ir", "Ir", "Ir", "Ir", "Ir", "Ir", "Ir", "Ir", "Ir", "Ir", "Ir", "Ir", "Ir", "Ir", "Ir", "Ir", "Ir", "Ir", "Ir", "Ir", "Ir", "Ir", "Ir", "Ir", "Ir", "Ir", "Ir", "Ir", "Ir", "Ir", "Ir", "Ir", "Ir", "Ir", "Ir", "Ir", "Ir", "Ir", "Ir", "Ir", "Ir", "Ir", "Ir", "Ir", "Ir", "Ir", "Ir", "Ir", "Ir", "Ir", "Ir", "Ir", "Ir", "Ir", "Ir", "Ir", "Ir", "Ir", "Ir", "Ir", "Ir", "Ir", "Ir", "Ir"], "cell": [[7.6886, 0.0, 0.0], [0.0, 8.596116, 0.0], [1.890114, -0.787977, 19.69206]], "positions": [[6.519975, 3.190773, 15.303171], [6.502872, 0.576813, 16.174671], [4.566217, 2.361625, 17.06092], [4.563908, -0.257714, 17.853327], [6.447993, 1.453536, 18.742345], [10.32413, -1.079668, 19.627415], [2.659343, 1.370493, 0.732343], [4.54595, 3.145598, 1.584515], [4.840769, 0.481047, 3.248051], [2.444665, 2.276363, 3.196451], [2.03295, -0.054368, 4.333745], [4.563942, 1.43175, 14.601084], [4.821731, 3.859282, 13.388], [1.094026, 1.252978, 12.262345], [2.987361, 3.032096, 11.588549], [3.004724, 0.399961, 10.758785], [1.091894, 2.171493, 9.82073], [3.033971, 3.871032, 8.975723], [3.047895, 1.252863, 8.187746], [4.962099, 3.010585, 7.18294], [1.088668, 0.483631, 6.585924], [3.010459, 2.083917, 5.67892], [8.453578, 7.480551, 15.287847], [8.427013, 4.872184, 16.158971], [6.482203, 6.658937, 17.099001], [6.474928, 4.055827, 17.883545], [8.403023, 5.743143, 18.691227], [4.545049, 3.197612, 19.561974], [4.582586, 5.71264, 0.829641], [6.552027, 7.329658, 1.457646], [5.851243, 5.708937, 3.292694], [3.259387, 6.376053, 4.052476], [4.28727, 3.85797, 4.23709], [6.472613, 5.750095, 14.62882], [6.740749, 8.170832, 13.400243], [3.015161, 5.540222, 12.240873], [4.913843, 7.331522, 11.598762], [4.928372, 4.704649, 10.721241], [3.006647, 6.463229, 9.820745], [4.947827, 8.177131, 9.03419], [4.964023, 5.571544, 8.160142], [6.896146, 7.332113, 7.362791], [3.072242, 4.760747, 6.43868], [5.107297, 6.47437, 5.687605], [2.694928, 3.179752, 15.253029], [2.658467, 0.574322, 16.157484], [8.404026, 2.361992, 17.105309], [8.398455, -0.254392, 17.878488], [2.64653, 1.4629, 18.681098], [6.441839, -1.116824, 19.684094], [6.467561, 1.420134, 0.685345], [8.399565, 3.095774, 1.470456], [8.210373, 0.609259, 2.438566], [6.62557, 3.196238, 3.221815], [7.061715, -0.489957, 4.821089], [8.394318, 1.451727, 14.631709], [0.987256, 3.845832, 13.375459], [4.940161, 1.261327, 12.235362], [6.832225, 3.031218, 11.586437], [6.858124, 0.406279, 10.749844], [4.934897, 2.184271, 9.812496], [6.867057, 3.875674, 8.998971], [6.859945, 1.299636, 8.176404], [1.105709, 3.047276, 7.28026], [5.007444, 0.453976, 6.479473], [6.911204, 2.190201, 5.561653], [4.600545, 7.477767, 15.277543], [4.574161, 4.888492, 16.182755], [2.653595, 6.661387, 17.094992], [2.633556, 4.032531, 17.831137], [4.565449, 5.777115, 18.753249], [8.349348, 3.20643, 19.651856], [8.412467, 5.630378, 0.675876], [2.596299, 7.391989, 1.62997], [2.549051, 4.711613, 2.357058], [8.342903, 6.453541, 3.184725], [8.714795, 3.999393, 4.654379], [2.636284, 5.743096, 14.610469], [2.904033, 8.153566, 13.388134], [6.853, 5.526367, 12.267356], [1.055636, 7.324473, 11.627595], [1.083739, 4.693607, 10.741977], [6.861808, 6.464379, 9.852298], [1.118278, 8.182012, 9.059043], [1.107086, 5.564029, 8.201098], [3.073402, 7.332373, 7.280772], [6.895441, 4.732228, 6.457947], [1.15334, 6.429028, 5.737147]]}, "relaxed_by_dft_angstrom": {"symbols": ["Ir", "Ir", "Ir", "Ir", "Ir", "Ir", "Ir", "Ir", "Ba", "Ir", "Ir", "Ir", "Ir", "Ir", "Ir", "Ir", "Ir", "Ir", "Ir", "Ir", "Ir", "Ir", "Ir", "Ir", "Ir", "Ir", "Ir", "Ir", "Ir", "Ir", "Ir", "Ir", "Ir", "Ir", "Ir", "Ir", "Ir", "Ir", "Ir", "Ir", "Ir", "Ir", "Ir", "Ir", "Ir", "Ir", "Ir", "Ir", "Ir", "Ir", "Ir", "Ir", "Ir", "Ir", "Ir", "Ir", "Ir", "Ir", "Ir", "Ir", "Ir", "Ir", "Ir", "Ir", "Ir", "Ir", "Ir", "Ir", "Ir", "Ir", "Ir", "Ir", "Ir", "Ir", "Ir", "Ir", "Ir", "Ir", "Ir", "Ir", "Ir", "Ir", "Ir", "Ir", "Ir", "Ir", "Ir", "Ir"], "cell": [[7.6886, 0.0, 0.0], [0.0, 8.596116, 0.0], [1.890114, -0.787977, 19.69206]], "positions": [[6.496847, 3.176762, 15.328705], [6.469711, 0.584564, 16.163191], [4.546036, 2.33984, 17.056257], [4.540675, -0.260168, 17.850335], [6.4329, 1.446983, 18.741757], [10.307773, -1.095929, 19.601186], [2.63665, 1.366279, 0.725778], [4.535793, 3.139176, 1.57901], [4.890905, 0.576944, 3.278143], [2.450023, 2.270507, 3.193491], [2.043199, -0.00443, 4.341534], [4.522112, 1.442925, 14.605453], [4.846785, 3.843504, 13.362943], [1.131563, 1.249013, 12.283712], [3.006359, 3.007332, 11.581066], [3.028342, 0.411484, 10.752049], [1.110365, 2.153873, 9.824966], [3.055015, 3.854905, 8.982491], [3.062872, 1.265605, 8.173445], [4.984217, 2.99281, 7.178841], [1.09472, 0.449262, 6.596174], [3.026116, 2.088056, 5.662351], [8.427303, 7.464866, 15.310929], [8.401168, 4.876988, 16.155271], [6.456389, 6.635922, 17.077326], [6.443581, 4.046964, 17.893118], [8.376456, 5.736633, 18.695799], [4.508194, 3.174008, 19.587015], [4.568897, 5.710048, 0.820958], [6.53594, 7.349682, 1.452569], [5.828314, 5.804828, 3.315604], [3.279945, 6.456705, 4.005637], [4.221264, 3.946787, 4.225095], [6.432805, 5.751142, 14.628054], [6.767012, 8.158845, 13.371708], [3.0508, 5.52876, 12.265462], [4.932509, 7.30827, 11.593782], [4.951727, 4.711162, 10.722268], [3.024522, 6.445647, 9.837015], [4.969929, 8.162086, 9.034946], [4.984524, 5.576062, 8.161995], [6.913859, 7.305731, 7.338009], [3.076626, 4.760578, 6.481367], [5.085964, 6.461012, 5.696935], [2.671364, 3.167462, 15.279744], [2.632334, 0.580617, 16.142417], [8.381173, 2.340959, 17.087722], [8.373599, -0.260992, 17.868259], [2.621832, 1.453886, 18.687313], [6.431809, -1.124082, 19.685629], [6.458349, 1.407036, 0.662885], [8.340897, 3.084865, 1.498918], [8.278807, 0.557992, 2.397844], [6.613029, 3.385094, 3.296391], [7.055725, -0.492168, 4.818884], [8.353276, 1.45598, 14.632124], [1.00269, 3.835119, 13.356483], [4.978537, 1.254191, 12.260194], [6.855113, 3.008663, 11.575468], [6.880218, 0.417415, 10.745644], [4.951765, 2.165886, 9.818608], [6.8926, 3.855654, 8.997144], [6.877744, 1.300783, 8.166043], [1.128422, 3.024788, 7.269245], [5.016717, 0.44883, 6.48626], [6.926007, 2.208654, 5.552393], [4.57939, 7.465904, 15.297509], [4.543467, 4.888117, 16.164234], [2.633348, 6.636401, 17.074845], [2.610594, 4.026721, 17.838591], [4.547376, 5.759965, 18.742526], [8.332135, 3.196528, 19.652896], [8.382648, 5.629752, 0.685209], [2.594143, 7.391492, 1.583772], [2.517439, 4.737776, 2.370281], [8.369083, 6.499203, 3.200895], [8.771417, 3.996228, 4.677494], [2.593288, 5.749581, 14.60997], [2.925623, 8.146197, 13.366214], [6.886921, 5.525666, 12.288809], [1.07708, 7.298981, 11.623038], [1.102214, 4.704929, 10.742266], [6.876633, 6.45411, 9.85198], [1.138189, 8.162196, 9.060407], [1.123984, 5.570261, 8.195604], [3.09028, 7.317478, 7.296643], [6.913879, 4.713482, 6.467942], [1.192508, 6.426837, 5.725646]]}}, {"cell": "clean Σ9(221) tilt boundary", "k_mesh": [4, 4, 2], "energy_eV": -1147066.0286513057, "stress_GPa": [[1.8334, -0.0, -0.0], [-0.0, 0.2645, -0.0], [-0.0, -0.0, -0.5815]], "total_site_moment_bohr_magnetons": 0.0, "start_made_by": "relaxation in the learned potential PET-OMat", "start_angstrom": {"symbols": ["Ir", "Ir", "Ir", "Ir", "Ir", "Ir", "Ir", "Ir", "Ir", "Ir", "Ir", "Ir", "Ir", "Ir", "Ir", "Ir", "Ir", "Ir", "Ir", "Ir", "Ir", "Ir", "Ir", "Ir", "Ir", "Ir", "Ir", "Ir", "Ir", "Ir", "Ir", "Ir", "Ir", "Ir", "Ir", "Ir", "Ir", "Ir", "Ir", "Ir", "Ir", "Ir", "Ir", "Ir", "Ir", "Ir", "Ir", "Ir", "Ir", "Ir", "Ir", "Ir", "Ir", "Ir", "Ir", "Ir", "Ir", "Ir", "Ir", "Ir", "Ir", "Ir", "Ir", "Ir", "Ir", "Ir", "Ir", "Ir", "Ir", "Ir", "Ir", "Ir", "Ir", "Ir", "Ir", "Ir", "Ir", "Ir", "Ir", "Ir", "Ir", "Ir", "Ir", "Ir", "Ir", "Ir", "Ir", "Ir", "Ir", "Ir", "Ir", "Ir", "Ir", "Ir", "Ir", "Ir"], "cell": [[8.154992, 0.0, -0.0], [-0.0, 8.154992, -0.0], [0.0, 0.0, 21.099792]], "positions": [[0.678684, 7.547526, 16.382604], [2.037849, 1.568102, 17.001145], [0.678684, 3.905621, 17.550378], [2.037849, 6.122814, 18.220064], [0.678684, 0.233562, 18.90288], [2.037849, 2.520916, 19.515899], [0.678684, 4.768518, 20.141892], [2.037849, 7.015633, 20.797578], [0.678684, 1.164961, 0.329285], [2.037849, 3.412075, 0.98497], [0.678684, 5.659678, 1.610963], [2.037849, 7.947032, 2.223982], [0.678684, 2.05778, 2.906798], [2.037849, 4.274973, 3.576485], [0.678684, 6.612492, 4.125717], [2.037849, 0.633068, 4.744258], [2.037849, 3.47003, 15.294155], [0.678684, 5.645598, 14.675613], [2.037849, 7.983117, 14.126381], [0.678684, 2.045318, 13.456694], [2.037849, 4.311058, 12.773879], [0.678684, 6.598411, 12.160859], [2.037849, 0.691023, 11.534866], [0.678684, 2.938137, 10.879181], [2.037849, 5.242457, 10.247682], [0.678684, 7.489571, 9.591996], [2.037849, 1.582182, 8.966003], [0.678684, 3.869536, 8.352984], [2.037849, 6.135276, 7.670168], [0.678684, 0.197477, 7.000481], [2.037849, 2.534996, 6.451249], [0.678684, 4.710563, 5.832708], [3.397014, 7.547526, 16.382604], [4.75618, 1.568102, 17.001145], [3.397014, 3.905621, 17.550378], [4.75618, 6.122814, 18.220064], [3.397014, 0.233562, 18.90288], [4.75618, 2.520916, 19.515899], [3.397014, 4.768518, 20.141892], [4.75618, 7.015633, 20.797578], [3.397014, 1.164961, 0.329285], [4.75618, 3.412075, 0.98497], [3.397014, 5.659678, 1.610963], [4.75618, 7.947032, 2.223982], [3.397014, 2.05778, 2.906798], [4.75618, 4.274973, 3.576485], [3.397014, 6.612492, 4.125717], [4.75618, 0.633068, 4.744258], [4.75618, 3.47003, 15.294155], [3.397014, 5.645598, 14.675613], [4.75618, 7.983117, 14.126381], [3.397014, 2.045318, 13.456694], [4.75618, 4.311058, 12.773879], [3.397014, 6.598411, 12.160859], [4.75618, 0.691023, 11.534866], [3.397014, 2.938137, 10.879181], [4.75618, 5.242457, 10.247682], [3.397014, 7.489571, 9.591996], [4.75618, 1.582182, 8.966003], [3.397014, 3.869536, 8.352984], [4.75618, 6.135276, 7.670168], [3.397014, 0.197477, 7.000481], [4.75618, 2.534996, 6.451249], [3.397014, 4.710563, 5.832708], [6.115345, 7.547526, 16.382604], [7.47451, 1.568102, 17.001145], [6.115345, 3.905621, 17.550378], [7.47451, 6.122814, 18.220064], [6.115345, 0.233562, 18.90288], [7.47451, 2.520916, 19.515899], [6.115345, 4.768518, 20.141892], [7.47451, 7.015633, 20.797578], [6.115345, 1.164961, 0.329285], [7.47451, 3.412075, 0.98497], [6.115345, 5.659678, 1.610963], [7.47451, 7.947032, 2.223982], [6.115345, 2.05778, 2.906798], [7.47451, 4.274973, 3.576485], [6.115345, 6.612492, 4.125717], [7.47451, 0.633068, 4.744258], [7.47451, 3.47003, 15.294155], [6.115345, 5.645598, 14.675613], [7.47451, 7.983117, 14.126381], [6.115345, 2.045318, 13.456694], [7.47451, 4.311058, 12.773879], [6.115345, 6.598411, 12.160859], [7.47451, 0.691023, 11.534866], [6.115345, 2.938137, 10.879181], [7.47451, 5.242457, 10.247682], [6.115345, 7.489571, 9.591996], [7.47451, 1.582182, 8.966003], [6.115345, 3.869536, 8.352984], [7.47451, 6.135276, 7.670168], [6.115345, 0.197477, 7.000481], [7.47451, 2.534996, 6.451249], [6.115345, 4.710563, 5.832708]]}, "relaxed_by_dft_angstrom": {"symbols": ["Ir", "Ir", "Ir", "Ir", "Ir", "Ir", "Ir", "Ir", "Ir", "Ir", "Ir", "Ir", "Ir", "Ir", "Ir", "Ir", "Ir", "Ir", "Ir", "Ir", "Ir", "Ir", "Ir", "Ir", "Ir", "Ir", "Ir", "Ir", "Ir", "Ir", "Ir", "Ir", "Ir", "Ir", "Ir", "Ir", "Ir", "Ir", "Ir", "Ir", "Ir", "Ir", "Ir", "Ir", "Ir", "Ir", "Ir", "Ir", "Ir", "Ir", "Ir", "Ir", "Ir", "Ir", "Ir", "Ir", "Ir", "Ir", "Ir", "Ir", "Ir", "Ir", "Ir", "Ir", "Ir", "Ir", "Ir", "Ir", "Ir", "Ir", "Ir", "Ir", "Ir", "Ir", "Ir", "Ir", "Ir", "Ir", "Ir", "Ir", "Ir", "Ir", "Ir", "Ir", "Ir", "Ir", "Ir", "Ir", "Ir", "Ir", "Ir", "Ir", "Ir", "Ir", "Ir", "Ir"], "cell": [[8.154992, 0.0, 0.0], [0.0, 8.154992, 0.0], [0.0, 0.0, 21.099792]], "positions": [[0.678684, 7.545888, 16.38492], [2.037849, 1.570684, 17.001406], [0.678684, 3.912919, 17.555837], [2.037849, 6.133328, 18.237597], [0.678684, 0.245421, 18.905398], [2.037849, 2.519576, 19.513213], [0.678684, 4.77002, 20.144828], [2.037849, 7.016906, 20.796733], [0.678684, 1.163688, 0.330129], [2.037849, 3.410573, 0.982035], [0.678684, 5.661018, 1.613649], [2.037849, 7.935173, 2.221464], [0.678684, 2.047265, 2.889265], [2.037849, 4.267675, 3.571025], [0.678684, 6.609909, 4.125457], [2.037849, 0.634706, 4.741943], [2.037849, 3.468392, 15.291839], [0.678684, 5.64818, 14.675353], [2.037849, 7.990415, 14.120921], [0.678684, 2.055832, 13.439161], [2.037849, 4.322917, 12.77136], [0.678684, 6.597072, 12.163545], [2.037849, 0.692524, 11.531931], [0.678684, 2.93941, 10.880025], [2.037849, 5.241184, 10.246837], [0.678684, 7.488069, 9.594932], [2.037849, 1.583522, 8.963317], [0.678684, 3.857677, 8.355502], [2.037849, 6.124761, 7.687701], [0.678684, 0.190179, 7.005941], [2.037849, 2.532413, 6.45151], [0.678684, 4.712202, 5.835024], [3.397014, 7.545888, 16.38492], [4.75618, 1.570684, 17.001406], [3.397014, 3.912919, 17.555837], [4.75618, 6.133328, 18.237597], [3.397014, 0.245421, 18.905398], [4.75618, 2.519576, 19.513213], [3.397014, 4.77002, 20.144828], [4.75618, 7.016906, 20.796733], [3.397014, 1.163688, 0.330129], [4.75618, 3.410573, 0.982035], [3.397014, 5.661018, 1.613649], [4.75618, 7.935173, 2.221464], [3.397014, 2.047265, 2.889265], [4.75618, 4.267675, 3.571025], [3.397014, 6.609909, 4.125457], [4.75618, 0.634706, 4.741943], [4.75618, 3.468392, 15.291839], [3.397014, 5.64818, 14.675353], [4.75618, 7.990415, 14.120921], [3.397014, 2.055832, 13.439161], [4.75618, 4.322917, 12.77136], [3.397014, 6.597072, 12.163545], [4.75618, 0.692524, 11.531931], [3.397014, 2.93941, 10.880025], [4.75618, 5.241184, 10.246837], [3.397014, 7.488069, 9.594932], [4.75618, 1.583522, 8.963317], [3.397014, 3.857677, 8.355502], [4.75618, 6.124761, 7.687701], [3.397014, 0.190179, 7.005941], [4.75618, 2.532413, 6.45151], [3.397014, 4.712202, 5.835024], [6.115345, 7.545888, 16.38492], [7.47451, 1.570684, 17.001406], [6.115345, 3.912919, 17.555837], [7.47451, 6.133328, 18.237597], [6.115345, 0.245421, 18.905398], [7.47451, 2.519576, 19.513213], [6.115345, 4.77002, 20.144828], [7.47451, 7.016906, 20.796733], [6.115345, 1.163688, 0.330129], [7.47451, 3.410573, 0.982035], [6.115345, 5.661018, 1.613649], [7.47451, 7.935173, 2.221464], [6.115345, 2.047265, 2.889265], [7.47451, 4.267675, 3.571025], [6.115345, 6.609909, 4.125457], [7.47451, 0.634706, 4.741943], [7.47451, 3.468392, 15.291839], [6.115345, 5.64818, 14.675353], [7.47451, 7.990415, 14.120921], [6.115345, 2.055832, 13.439161], [7.47451, 4.322917, 12.77136], [6.115345, 6.597072, 12.163545], [7.47451, 0.692524, 11.531931], [6.115345, 2.93941, 10.880025], [7.47451, 5.241184, 10.246837], [6.115345, 7.488069, 9.594932], [7.47451, 1.583522, 8.963317], [6.115345, 3.857677, 8.355502], [7.47451, 6.124761, 7.687701], [6.115345, 0.190179, 7.005941], [7.47451, 2.532413, 6.45151], [6.115345, 4.712202, 5.835024]]}}, {"cell": "Σ9(221) tilt boundary with one Ba", "site": "in place of one Ir, 0.6 Å from site 2, with like sites only 2.72 Å apart, 15 neighbours at 2.54–3.57 Å and the next at 3.85", "energy_from_the_grain_eV": -2.657, "k_mesh": [4, 4, 2], "energy_eV": -1141078.8189100786, "stress_GPa": [[-0.7976, -0.0, -0.0], [-0.0, -3.4221, -0.4561], [-0.0, -0.4561, -4.3904]], "total_site_moment_bohr_magnetons": 0.0, "start_made_by": "relaxation in the learned potential PET-OMat", "start_angstrom": {"symbols": ["Ir", "Ir", "Ir", "Ir", "Ir", "Ir", "Ir", "Ir", "Ir", "Ir", "Ir", "Ir", "Ir", "Ir", "Ir", "Ir", "Ir", "Ir", "Ir", "Ir", "Ir", "Ir", "Ir", "Ir", "Ir", "Ir", "Ir", "Ir", "Ir", "Ir", "Ir", "Ir", "Ir", "Ir", "Ir", "Ir", "Ir", "Ir", "Ir", "Ir", "Ir", "Ir", "Ir", "Ir", "Ir", "Ir", "Ir", "Ir", "Ir", "Ir", "Ir", "Ir", "Ir", "Ir", "Ir", "Ir", "Ir", "Ir", "Ir", "Ir", "Ir", "Ir", "Ir", "Ir", "Ir", "Ir", "Ir", "Ir", "Ir", "Ir", "Ir", "Ir", "Ir", "Ir", "Ir", "Ir", "Ir", "Ir", "Ir", "Ir", "Ir", "Ba", "Ir", "Ir", "Ir", "Ir", "Ir", "Ir", "Ir", "Ir", "Ir", "Ir", "Ir", "Ir", "Ir", "Ir"], "cell": [[8.154992, 0.0, 0.0], [0.0, 8.154992, 0.0], [0.0, 0.0, 21.099792]], "positions": [[0.66449, 7.621431, 16.370648], [2.038793, 1.630109, 17.084881], [0.675052, 4.021405, 17.495996], [2.038793, 6.199135, 18.239483], [0.689584, 0.272734, 18.960723], [2.038793, 2.581143, 19.553844], [0.675718, 4.831538, 20.154425], [2.038793, 7.051949, 20.838126], [0.689327, 1.206129, 0.371459], [2.038793, 3.471258, 0.991], [0.679599, 5.702866, 1.645186], [2.038793, 7.962018, 2.252943], [0.683912, 2.087838, 2.909103], [2.038793, 4.30394, 3.571534], [0.678613, 6.636902, 4.16328], [2.038793, 0.662547, 4.738046], [2.038793, 3.395952, 15.253446], [0.754028, 5.615374, 14.641098], [2.038793, 7.921638, 14.074059], [0.704338, 2.016288, 13.336842], [2.038793, 4.258579, 12.712696], [0.661302, 6.550468, 12.146844], [2.038793, 0.627872, 11.472865], [0.682364, 2.892554, 10.816894], [2.038793, 5.205146, 10.214952], [0.676481, 7.446488, 9.554983], [2.038793, 1.551825, 8.943097], [0.678064, 3.833118, 8.326326], [2.038793, 6.095075, 7.669573], [0.681923, 0.148923, 6.972955], [2.038793, 2.514124, 6.449598], [0.682369, 4.68676, 5.821954], [3.413096, 7.621431, 16.370648], [4.688411, 1.665717, 17.180795], [3.402534, 4.021405, 17.495996], [4.748363, 6.207072, 18.27833], [3.388002, 0.272734, 18.960723], [4.739711, 2.571848, 19.605042], [3.401867, 4.831538, 20.154425], [4.758464, 7.060728, 20.844522], [3.388259, 1.206129, 0.371459], [4.751716, 3.462558, 1.024579], [3.397987, 5.702866, 1.645186], [4.756536, 7.971393, 2.245369], [3.393673, 2.087838, 2.909103], [4.757204, 4.30522, 3.582857], [3.398973, 6.636902, 4.16328], [4.756689, 0.66628, 4.736351], [4.631762, 3.152241, 15.23976], [3.323558, 5.615374, 14.641098], [4.718436, 7.993039, 14.047844], [3.373247, 2.016288, 13.336842], [4.751173, 4.290205, 12.707165], [3.416283, 6.550468, 12.146844], [4.757334, 0.643217, 11.475046], [3.395221, 2.892554, 10.816894], [4.759846, 5.211791, 10.217842], [3.401104, 7.446488, 9.554983], [4.759233, 1.549156, 8.92171], [3.399522, 3.833118, 8.326326], [4.755692, 6.088732, 7.669511], [3.395663, 0.148923, 6.972955], [4.757836, 2.521541, 6.442584], [3.395217, 4.68676, 5.821954], [6.116289, 7.959979, 16.316597], [7.544166, 1.665717, 17.180795], [6.116289, 3.862868, 17.722065], [7.484215, 6.207072, 18.27833], [6.116289, 0.290376, 18.966065], [7.492867, 2.571848, 19.605042], [6.116289, 4.830734, 20.190493], [7.474113, 7.060728, 20.844522], [6.116289, 1.210096, 0.375758], [7.480862, 3.462558, 1.024579], [6.116289, 5.703492, 1.651037], [7.476042, 7.971393, 2.245369], [6.116289, 2.087845, 2.907244], [7.475373, 4.30522, 3.582857], [6.116289, 6.641525, 4.174156], [7.475888, 0.66628, 4.736351], [7.600815, 3.152241, 15.23976], [6.116289, 5.534082, 15.301578], [7.514142, 7.993039, 14.047844], [6.116289, 2.038773, 13.387981], [7.481404, 4.290205, 12.707165], [6.116289, 6.556916, 12.139179], [7.475243, 0.643217, 11.475046], [6.116289, 2.902338, 10.859579], [7.472731, 5.211791, 10.217842], [6.116289, 7.463187, 9.54392], [7.473345, 1.549156, 8.92171], [6.116289, 3.828004, 8.338473], [7.476886, 6.088732, 7.669511], [6.116289, 0.148681, 6.979736], [7.474741, 2.521541, 6.442584], [6.116289, 4.688212, 5.828109]]}, "relaxed_by_dft_angstrom": {"symbols": ["Ir", "Ir", "Ir", "Ir", "Ir", "Ir", "Ir", "Ir", "Ir", "Ir", "Ir", "Ir", "Ir", "Ir", "Ir", "Ir", "Ir", "Ir", "Ir", "Ir", "Ir", "Ir", "Ir", "Ir", "Ir", "Ir", "Ir", "Ir", "Ir", "Ir", "Ir", "Ir", "Ir", "Ir", "Ir", "Ir", "Ir", "Ir", "Ir", "Ir", "Ir", "Ir", "Ir", "Ir", "Ir", "Ir", "Ir", "Ir", "Ir", "Ir", "Ir", "Ir", "Ir", "Ir", "Ir", "Ir", "Ir", "Ir", "Ir", "Ir", "Ir", "Ir", "Ir", "Ir", "Ir", "Ir", "Ir", "Ir", "Ir", "Ir", "Ir", "Ir", "Ir", "Ir", "Ir", "Ir", "Ir", "Ir", "Ir", "Ir", "Ir", "Ba", "Ir", "Ir", "Ir", "Ir", "Ir", "Ir", "Ir", "Ir", "Ir", "Ir", "Ir", "Ir", "Ir", "Ir"], "cell": [[8.154992, 0.0, 0.0], [0.0, 8.154992, 0.0], [0.0, 0.0, 21.099792]], "positions": [[0.670819, 7.597137, 16.368794], [2.038793, 1.613207, 17.065651], [0.681303, 3.968864, 17.536876], [2.038793, 6.17703, 18.241754], [0.688011, 0.257995, 18.94729], [2.038793, 2.562858, 19.550791], [0.675671, 4.815218, 20.157447], [2.038793, 7.042761, 20.828242], [0.687144, 1.19089, 0.363701], [2.038793, 3.453418, 0.995705], [0.681605, 5.690194, 1.640893], [2.038793, 7.958478, 2.245716], [0.68199, 2.079789, 2.907525], [2.038793, 4.293668, 3.576782], [0.679816, 6.632385, 4.15202], [2.038793, 0.657249, 4.737509], [2.038793, 3.42818, 15.265181], [0.751157, 5.639732, 14.616699], [2.038793, 7.950788, 14.080322], [0.694143, 2.0358, 13.35738], [2.038793, 4.2675, 12.716676], [0.660601, 6.567058, 12.140413], [2.038793, 0.647646, 11.487241], [0.685209, 2.906705, 10.823342], [2.038793, 5.222474, 10.214111], [0.674207, 7.464265, 9.562246], [2.038793, 1.565677, 8.943204], [0.67844, 3.844659, 8.328265], [2.038793, 6.108599, 7.673493], [0.683804, 0.162347, 6.976731], [2.038793, 2.525403, 6.440879], [0.680482, 4.699742, 5.824195], [3.406767, 7.597137, 16.368794], [4.70601, 1.633887, 17.139519], [3.396283, 3.968864, 17.536876], [4.740902, 6.178631, 18.268308], [3.389574, 0.257995, 18.94729], [4.740415, 2.554244, 19.588793], [3.401915, 4.815218, 20.157447], [4.760719, 7.048004, 20.837268], [3.390442, 1.19089, 0.363701], [4.753086, 3.447278, 1.015186], [3.39598, 5.690194, 1.640893], [4.756371, 7.96453, 2.244378], [3.395596, 2.079789, 2.907525], [4.757989, 4.298843, 3.57922], [3.397769, 6.632385, 4.15202], [4.755368, 0.657664, 4.741188], [4.646906, 3.224487, 15.254368], [3.326428, 5.639732, 14.616699], [4.728495, 8.001476, 14.05638], [3.383443, 2.0358, 13.35738], [4.753733, 4.300975, 12.720449], [3.416984, 6.567058, 12.140413], [4.756029, 0.666238, 11.485375], [3.392376, 2.906705, 10.823342], [4.762048, 5.225784, 10.22296], [3.403378, 7.464265, 9.562246], [4.759825, 1.563324, 8.924713], [3.399146, 3.844659, 8.328265], [4.754142, 6.104468, 7.667149], [3.393781, 0.162347, 6.976731], [4.759299, 2.531284, 6.439938], [3.397103, 4.699742, 5.824195], [6.116289, 7.842654, 16.359106], [7.526568, 1.633887, 17.139519], [6.116289, 3.851531, 17.693305], [7.491676, 6.178631, 18.268308], [6.116289, 0.278518, 18.971094], [7.492163, 2.554244, 19.588793], [6.116289, 4.810488, 20.18039], [7.471859, 7.048004, 20.837268], [6.116289, 1.198882, 0.368226], [7.479492, 3.447278, 1.015186], [6.116289, 5.689802, 1.643313], [7.476206, 7.96453, 2.244378], [6.116289, 2.08048, 2.912437], [7.474588, 4.298843, 3.57922], [6.116289, 6.634359, 4.159067], [7.477209, 0.657664, 4.741188], [7.585671, 3.224487, 15.254368], [6.116289, 5.536084, 15.30116], [7.504083, 8.001476, 14.05638], [6.116289, 2.049042, 13.40605], [7.478844, 4.300975, 12.720449], [6.116289, 6.579298, 12.14635], [7.476549, 0.666238, 11.485375], [6.116289, 2.916684, 10.861275], [7.47053, 5.225784, 10.22296], [6.116289, 7.483805, 9.548835], [7.472752, 1.563324, 8.924713], [6.116289, 3.843206, 8.343599], [7.478436, 6.104468, 7.667149], [6.116289, 0.164542, 6.990361], [7.473279, 2.531284, 6.439938], [6.116289, 4.700417, 5.832314]]}}, {"cell": "Σ9(221) tilt boundary with one Ba", "site": "in place of one Ir, 0.7 Å from site 4, with like sites only 2.72 Å apart, 14 neighbours at 2.67–3.39 Å and the next at 3.81", "energy_from_the_grain_eV": -1.97, "k_mesh": [4, 4, 2], "energy_eV": -1141078.1450024815, "stress_GPa": [[-2.1035, -0.0, -0.0], [-0.0, -3.8813, -0.0743], [-0.0, -0.0743, -4.1808]], "total_site_moment_bohr_magnetons": 0.0, "start_made_by": "relaxation in the learned potential PET-OMat", "start_angstrom": {"symbols": ["Ir", "Ir", "Ir", "Ir", "Ir", "Ir", "Ir", "Ir", "Ir", "Ir", "Ir", "Ir", "Ir", "Ir", "Ir", "Ir", "Ir", "Ir", "Ir", "Ir", "Ir", "Ir", "Ir", "Ir", "Ir", "Ir", "Ir", "Ir", "Ba", "Ir", "Ir", "Ir", "Ir", "Ir", "Ir", "Ir", "Ir", "Ir", "Ir", "Ir", "Ir", "Ir", "Ir", "Ir", "Ir", "Ir", "Ir", "Ir", "Ir", "Ir", "Ir", "Ir", "Ir", "Ir", "Ir", "Ir", "Ir", "Ir", "Ir", "Ir", "Ir", "Ir", "Ir", "Ir", "Ir", "Ir", "Ir", "Ir", "Ir", "Ir", "Ir", "Ir", "Ir", "Ir", "Ir", "Ir", "Ir", "Ir", "Ir", "Ir", "Ir", "Ir", "Ir", "Ir", "Ir", "Ir", "Ir", "Ir", "Ir", "Ir", "Ir", "Ir", "Ir", "Ir", "Ir", "Ir"], "cell": [[8.154992, 0.0, 0.0], [0.0, 8.154992, 0.0], [0.0, 0.0, 21.099792]], "positions": [[0.680989, 7.555304, 16.403444], [2.038793, 1.578694, 16.98682], [0.681271, 3.921898, 17.558768], [2.038793, 6.144239, 18.241256], [0.681104, 0.265836, 18.897376], [2.038793, 2.526033, 19.498215], [0.678125, 4.776075, 20.12982], [2.038793, 7.038462, 20.778526], [0.68089, 1.16873, 0.322775], [2.038793, 3.41106, 0.95076], [0.682404, 5.680474, 1.555404], [2.038793, 7.941466, 2.228081], [0.677252, 2.044239, 2.873427], [2.038793, 4.294838, 3.455162], [0.670282, 6.58528, 4.077386], [2.038793, 0.641059, 4.773728], [2.038793, 3.487532, 15.305849], [0.68105, 5.662523, 14.714424], [2.038793, 8.005445, 14.154935], [0.681839, 2.067055, 13.47829], [2.038793, 4.33153, 12.817312], [0.683214, 6.606303, 12.200371], [2.038793, 0.697404, 11.57405], [0.679599, 2.956225, 10.935046], [2.038793, 5.248217, 10.278076], [0.66559, 7.492476, 9.663655], [2.038793, 1.571614, 9.027839], [0.658614, 3.82699, 8.409333], [2.038793, 6.24967, 7.09041], [0.566219, 0.377116, 7.106956], [2.038793, 2.50724, 6.557379], [0.605616, 4.401055, 5.614933], [3.396598, 7.555304, 16.403444], [4.757272, 1.57649, 16.987078], [3.396316, 3.921898, 17.558768], [4.756521, 6.143413, 18.237624], [3.396483, 0.265836, 18.897376], [4.757766, 2.527581, 19.499533], [3.399461, 4.776075, 20.12982], [4.758688, 7.038695, 20.768739], [3.396696, 1.16873, 0.322775], [4.75602, 3.406606, 0.955086], [3.395183, 5.680474, 1.555404], [4.758333, 7.942533, 2.208568], [3.400335, 2.044239, 2.873427], [4.799347, 4.308678, 3.44865], [3.407304, 6.58528, 4.077386], [4.745835, 0.638761, 4.747178], [4.760859, 3.487706, 15.313925], [3.396536, 5.662523, 14.714424], [4.754603, 8.004279, 14.162309], [3.395747, 2.067055, 13.47829], [4.752519, 4.344466, 12.819669], [3.394372, 6.606303, 12.200371], [4.765078, 0.701935, 11.593068], [3.397987, 2.956225, 10.935046], [4.730712, 5.249757, 10.290151], [3.411997, 7.492476, 9.663655], [4.780127, 1.592852, 9.068063], [3.418972, 3.82699, 8.409333], [4.840341, 6.082796, 7.778747], [3.511368, 0.377116, 7.106956], [4.827932, 2.494217, 6.544485], [3.47197, 4.401055, 5.614933], [6.116289, 7.553368, 16.402159], [7.475306, 1.57649, 16.987078], [6.116289, 3.921427, 17.563753], [7.476057, 6.143413, 18.237624], [6.116289, 0.264948, 18.895929], [7.474813, 2.527581, 19.499533], [6.116289, 4.778294, 20.133634], [7.47389, 7.038695, 20.768739], [6.116289, 1.167484, 0.319484], [7.476559, 3.406606, 0.955086], [6.116289, 5.695431, 1.571757], [7.474245, 7.942533, 2.208568], [6.116289, 2.047038, 2.87906], [7.433232, 4.308678, 3.44865], [6.116289, 6.61815, 4.133132], [7.486743, 0.638761, 4.747178], [7.471719, 3.487706, 15.313925], [6.116289, 5.662199, 14.703446], [7.477976, 8.004279, 14.162309], [6.116289, 2.062105, 13.464307], [7.48006, 4.344466, 12.819669], [6.116289, 6.607726, 12.207482], [7.467501, 0.701935, 11.593068], [6.116289, 2.97147, 10.958989], [7.501867, 5.249757, 10.290151], [6.116289, 7.505375, 9.631662], [7.452451, 1.592852, 9.068063], [6.116289, 3.863916, 8.434251], [7.392237, 6.082796, 7.778747], [6.116289, 0.113397, 6.975649], [7.404646, 2.494217, 6.544485], [6.116289, 4.679043, 5.836515]]}, "relaxed_by_dft_angstrom": {"symbols": ["Ir", "Ir", "Ir", "Ir", "Ir", "Ir", "Ir", "Ir", "Ir", "Ir", "Ir", "Ir", "Ir", "Ir", "Ir", "Ir", "Ir", "Ir", "Ir", "Ir", "Ir", "Ir", "Ir", "Ir", "Ir", "Ir", "Ir", "Ir", "Ba", "Ir", "Ir", "Ir", "Ir", "Ir", "Ir", "Ir", "Ir", "Ir", "Ir", "Ir", "Ir", "Ir", "Ir", "Ir", "Ir", "Ir", "Ir", "Ir", "Ir", "Ir", "Ir", "Ir", "Ir", "Ir", "Ir", "Ir", "Ir", "Ir", "Ir", "Ir", "Ir", "Ir", "Ir", "Ir", "Ir", "Ir", "Ir", "Ir", "Ir", "Ir", "Ir", "Ir", "Ir", "Ir", "Ir", "Ir", "Ir", "Ir", "Ir", "Ir", "Ir", "Ir", "Ir", "Ir", "Ir", "Ir", "Ir", "Ir", "Ir", "Ir", "Ir", "Ir", "Ir", "Ir", "Ir", "Ir"], "cell": [[8.154992, 0.0, 0.0], [0.0, 8.154992, 0.0], [0.0, 0.0, 21.099792]], "positions": [[0.682459, 7.55533, 16.403113], [2.038793, 1.578275, 16.993791], [0.679897, 3.921296, 17.555392], [2.038793, 6.138387, 18.239627], [0.682033, 0.257987, 18.900705], [2.038793, 2.525377, 19.504411], [0.67836, 4.7709, 20.133471], [2.038793, 7.031725, 20.783005], [0.679224, 1.166933, 0.322592], [2.038793, 3.402167, 0.965257], [0.684836, 5.671879, 1.563473], [2.038793, 7.94363, 2.228142], [0.676587, 2.038546, 2.891175], [2.038793, 4.289134, 3.482147], [0.666016, 6.576108, 4.070161], [2.038793, 0.640553, 4.771095], [2.038793, 3.482274, 15.304623], [0.679932, 5.658681, 14.713695], [2.038793, 7.99411, 14.142679], [0.682941, 2.063283, 13.479166], [2.038793, 4.328025, 12.823141], [0.6847, 6.609662, 12.192575], [2.038793, 0.702611, 11.571302], [0.681055, 2.959461, 10.92256], [2.038793, 5.250962, 10.275047], [0.67416, 7.48536, 9.645171], [2.038793, 1.575366, 9.02748], [0.673574, 3.842772, 8.396355], [2.038793, 6.296795, 7.047792], [0.576586, 0.370431, 7.102609], [2.038793, 2.523987, 6.533346], [0.599843, 4.466475, 5.66946], [3.395127, 7.55533, 16.403113], [4.755886, 1.573633, 16.99154], [3.397689, 3.921296, 17.555392], [4.755903, 6.137357, 18.237695], [3.395554, 0.257987, 18.900705], [4.756075, 2.526109, 19.501633], [3.399227, 4.7709, 20.133471], [4.759021, 7.031298, 20.774718], [3.398362, 1.166933, 0.322592], [4.754964, 3.401214, 0.964024], [3.392751, 5.671879, 1.563473], [4.757796, 7.943849, 2.205083], [3.401, 2.038546, 2.891175], [4.785669, 4.301462, 3.468532], [3.41157, 6.576108, 4.070161], [4.751212, 0.622719, 4.751601], [4.76431, 3.481598, 15.310324], [3.397654, 5.658681, 14.713695], [4.754988, 8.001865, 14.160582], [3.394645, 2.063283, 13.479166], [4.751433, 4.342899, 12.815702], [3.392886, 6.609662, 12.192575], [4.765977, 0.705345, 11.590651], [3.396531, 2.959461, 10.92256], [4.731403, 5.252848, 10.282674], [3.403426, 7.48536, 9.645171], [4.782737, 1.596253, 9.064733], [3.404012, 3.842772, 8.396355], [4.834975, 6.089468, 7.767444], [3.501, 0.370431, 7.102609], [4.821694, 2.493902, 6.533827], [3.477744, 4.466475, 5.66946], [6.116289, 7.550552, 16.402956], [7.476692, 1.573633, 16.99154], [6.116289, 3.916886, 17.563554], [7.476676, 6.137357, 18.237695], [6.116289, 0.258044, 18.897644], [7.476504, 2.526109, 19.501633], [6.116289, 4.774975, 20.137207], [7.473557, 7.031298, 20.774718], [6.116289, 1.168728, 0.31734], [7.477614, 3.401214, 0.964024], [6.116289, 5.679652, 1.579699], [7.474782, 7.943849, 2.205083], [6.116289, 2.041514, 2.890041], [7.44691, 4.301462, 3.468532], [6.116289, 6.615354, 4.119188], [7.481366, 0.622719, 4.751601], [7.468268, 3.481598, 15.310324], [6.116289, 5.662024, 14.69766], [7.47759, 8.001865, 14.160582], [6.116289, 2.061665, 13.463678], [7.481146, 4.342899, 12.815702], [6.116289, 6.608632, 12.203425], [7.466601, 0.705345, 11.590651], [6.116289, 2.978366, 10.948152], [7.501175, 5.252848, 10.282674], [6.116289, 7.506015, 9.628526], [7.449841, 1.596253, 9.064733], [6.116289, 3.868511, 8.421197], [7.397603, 6.089468, 7.767444], [6.116289, 0.134238, 6.99786], [7.410885, 2.493902, 6.533827], [6.116289, 4.680184, 5.832284]]}}, {"cell": "clean Σ5(100) twist boundary", "k_mesh": [4, 4, 2], "energy_eV": -1194859.4701847893, "stress_GPa": [[1.1588, 0.0, -0.0], [0.0, 1.1588, -0.0], [-0.0, -0.0, -0.0754]], "total_site_moment_bohr_magnetons": 0.0, "start_made_by": "relaxation in the learned potential PET-OMat", "start_angstrom": {"symbols": ["Ir", "Ir", "Ir", "Ir", "Ir", "Ir", "Ir", "Ir", "Ir", "Ir", "Ir", "Ir", "Ir", "Ir", "Ir", "Ir", "Ir", "Ir", "Ir", "Ir", "Ir", "Ir", "Ir", "Ir", "Ir", "Ir", "Ir", "Ir", "Ir", "Ir", "Ir", "Ir", "Ir", "Ir", "Ir", "Ir", "Ir", "Ir", "Ir", "Ir", "Ir", "Ir", "Ir", "Ir", "Ir", "Ir", "Ir", "Ir", "Ir", "Ir", "Ir", "Ir", "Ir", "Ir", "Ir", "Ir", "Ir", "Ir", "Ir", "Ir", "Ir", "Ir", "Ir", "Ir", "Ir", "Ir", "Ir", "Ir", "Ir", "Ir", "Ir", "Ir", "Ir", "Ir", "Ir", "Ir", "Ir", "Ir", "Ir", "Ir", "Ir", "Ir", "Ir", "Ir", "Ir", "Ir", "Ir", "Ir", "Ir", "Ir", "Ir", "Ir", "Ir", "Ir", "Ir", "Ir", "Ir", "Ir", "Ir", "Ir"], "cell": [[8.154992, -2.718331, 0.0], [2.718331, 8.154992, 0.0], [0.0, 0.0, 19.742347]], "positions": [[7.869283, 2.595822, 15.988412], [2.447901, 2.577723, 15.988412], [2.449311, 5.312743, 15.67118], [10.605713, 5.329432, 15.988412], [7.902661, -0.125328, 15.988412], [9.24627, 3.935602, 17.812352], [3.807344, 3.971553, 17.812352], [6.508831, 1.234114, 17.812352], [1.090146, 1.235247, 17.849702], [9.263113, 1.236379, 17.812352], [10.581943, 5.308382, 0.010557], [7.881611, -0.101558, 0.010557], [7.890333, 2.572052, 0.010557], [2.471671, 2.598773, 0.010557], [2.449311, 5.312743, 0.010557], [1.090146, 1.235247, 1.913758], [9.263113, 1.236379, 1.951109], [9.24627, 3.935602, 1.951109], [3.807344, 3.971553, 1.951109], [6.508831, 1.234114, 1.951109], [2.447901, 2.577723, 3.775049], [2.449311, 5.312743, 4.09228], [5.169051, 2.611102, 3.775049], [7.902661, -0.125328, 3.775049], [7.869283, 2.595822, 3.775049], [8.715669, 2.313693, 13.646222], [2.73003, 3.424109, 13.646222], [10.323584, 4.483046, 13.646222], [7.056275, 0.1568, 13.646222], [1.090146, 1.235247, 13.963454], [2.449311, 5.312743, 11.784931], [4.635667, 3.695446, 11.822282], [6.784939, 2.062438, 11.822282], [8.987006, 0.408056, 11.822282], [8.417947, 4.211709, 11.822282], [7.087378, 0.163186, 9.88173], [1.090146, 1.235247, 9.88173], [8.684567, 2.307308, 9.88173], [2.736415, 3.393007, 9.88173], [10.317198, 4.514148, 9.88173], [8.987006, 0.408056, 7.941179], [2.981285, 1.493379, 7.941179], [2.449311, 5.312743, 7.978529], [4.635667, 3.695446, 7.941179], [6.784939, 2.062438, 7.941179], [2.73003, 3.424109, 6.117239], [10.323584, 4.483046, 6.117239], [7.056275, 0.1568, 6.117239], [1.090146, 1.235247, 5.800007], [8.715669, 2.313693, 6.117239], [2.432621, -0.122508, 15.988412], [7.884562, 5.296053, 15.988412], [5.167641, -0.123918, 15.67118], [5.169051, 2.611102, 15.988412], [5.184331, 5.311333, 15.988412], [3.809609, 1.217271, 17.812352], [6.525674, -1.465108, 17.812352], [3.7905, 6.670776, 17.812352], [6.526807, 3.953578, 17.849702], [6.544783, 6.673041, 17.812352], [5.145281, 2.590051, 0.010557], [5.163281, 5.335103, 0.010557], [2.453672, -0.146278, 0.010557], [7.908332, 5.317104, 0.010557], [5.167641, -0.123918, 0.010557], [6.526807, 3.953578, 1.913758], [6.544783, 6.673041, 1.951109], [3.809609, 1.217271, 1.951109], [6.525674, -1.465108, 1.951109], [3.7905, 6.670776, 1.951109], [7.884562, 5.296053, 3.775049], [5.167641, -0.123918, 4.09228], [10.605713, 5.329432, 3.775049], [5.184331, 5.311333, 3.775049], [2.432621, -0.122508, 3.775049], [3.279008, -0.404637, 13.646222], [8.166691, 6.14244, 13.646222], [4.886923, 1.764716, 13.646222], [4.337945, 5.593462, 13.646222], [6.526807, 3.953578, 13.963454], [5.167641, -0.123918, 11.784931], [7.353997, -1.741215, 11.822282], [4.066608, 7.499099, 11.822282], [6.268675, 5.844717, 11.822282], [2.981285, 1.493379, 11.822282], [4.369047, 5.599847, 9.88173], [6.526807, 3.953578, 9.88173], [3.247905, -0.411023, 9.88173], [8.173077, 6.111337, 9.88173], [4.880537, 1.795818, 9.88173], [6.268675, 5.844717, 7.941179], [8.417947, 4.211709, 7.941179], [5.167641, -0.123918, 7.978529], [7.353997, -1.741215, 7.941179], [4.066608, 7.499099, 7.941179], [8.166691, 6.14244, 6.117239], [4.886923, 1.764716, 6.117239], [4.337945, 5.593462, 6.117239], [6.526807, 3.953578, 5.800007], [3.279008, -0.404637, 6.117239]]}, "relaxed_by_dft_angstrom": {"symbols": ["Ir", "Ir", "Ir", "Ir", "Ir", "Ir", "Ir", "Ir", "Ir", "Ir", "Ir", "Ir", "Ir", "Ir", "Ir", "Ir", "Ir", "Ir", "Ir", "Ir", "Ir", "Ir", "Ir", "Ir", "Ir", "Ir", "Ir", "Ir", "Ir", "Ir", "Ir", "Ir", "Ir", "Ir", "Ir", "Ir", "Ir", "Ir", "Ir", "Ir", "Ir", "Ir", "Ir", "Ir", "Ir", "Ir", "Ir", "Ir", "Ir", "Ir", "Ir", "Ir", "Ir", "Ir", "Ir", "Ir", "Ir", "Ir", "Ir", "Ir", "Ir", "Ir", "Ir", "Ir", "Ir", "Ir", "Ir", "Ir", "Ir", "Ir", "Ir", "Ir", "Ir", "Ir", "Ir", "Ir", "Ir", "Ir", "Ir", "Ir", "Ir", "Ir", "Ir", "Ir", "Ir", "Ir", "Ir", "Ir", "Ir", "Ir", "Ir", "Ir", "Ir", "Ir", "Ir", "Ir", "Ir", "Ir", "Ir", "Ir"], "cell": [[8.154992, -2.718331, 0.0], [2.718331, 8.154992, 0.0], [0.0, 0.0, 19.742347]], "positions": [[7.865153, 2.603709, 15.983726], [2.440014, 2.573593, 15.983726], [2.449311, 5.312743, 15.682297], [10.6136, 5.333562, 15.983726], [7.906791, -0.133215, 15.983726], [9.245065, 3.939714, 17.816156], [3.808549, 3.967441, 17.816156], [6.512943, 1.235319, 17.816156], [1.090145, 1.235247, 17.852716], [9.259001, 1.235174, 17.816156], [10.582597, 5.306765, 0.010557], [7.879994, -0.102212, 0.010557], [7.89195, 2.572706, 0.010557], [2.471017, 2.60039, 0.010557], [2.449311, 5.312743, 0.010557], [1.090145, 1.235247, 1.910745], [9.259001, 1.235174, 1.947305], [9.245065, 3.939714, 1.947305], [3.808549, 3.967441, 1.947305], [6.512943, 1.235319, 1.947305], [2.440014, 2.573593, 3.779735], [2.449311, 5.312743, 4.081163], [5.176938, 2.615231, 3.779735], [7.906791, -0.133215, 3.779735], [7.865153, 2.603709, 3.779735], [8.723705, 2.317525, 13.650908], [2.726198, 3.432145, 13.650908], [10.327416, 4.47501, 13.650908], [7.04824, 0.152968, 13.650908], [1.090145, 1.235247, 13.952337], [2.449311, 5.312743, 11.781919], [4.632236, 3.692879, 11.818478], [6.787506, 2.059006, 11.818478], [8.984439, 0.411487, 11.818478], [8.421378, 4.214276, 11.818478], [7.088279, 0.161693, 9.88173], [1.090145, 1.235247, 9.88173], [8.683665, 2.308801, 9.88173], [2.734922, 3.392105, 9.88173], [10.318692, 4.51505, 9.88173], [8.984439, 0.411487, 7.944983], [2.984717, 1.495946, 7.944983], [2.449311, 5.312743, 7.981542], [4.632236, 3.692879, 7.944983], [6.787506, 2.059006, 7.944983], [2.726198, 3.432145, 6.112553], [10.327416, 4.47501, 6.112553], [7.04824, 0.152968, 6.112553], [1.090145, 1.235247, 5.811124], [8.723705, 2.317525, 6.112553], [2.428492, -0.114621, 15.983726], [7.876675, 5.291924, 15.983726], [5.167641, -0.123918, 15.682297], [5.176938, 2.615231, 15.983726], [5.188461, 5.303446, 15.983726], [3.808404, 1.221383, 17.816156], [6.526879, -1.46922, 17.816156], [3.794613, 6.671981, 17.816156], [6.526807, 3.953578, 17.852716], [6.540671, 6.671836, 17.816156], [5.145935, 2.588434, 0.010557], [5.161664, 5.334449, 0.010557], [2.455289, -0.145625, 0.010557], [7.907679, 5.318721, 0.010557], [5.167641, -0.123918, 0.010557], [6.526807, 3.953578, 1.910745], [6.540671, 6.671836, 1.947305], [3.808404, 1.221383, 1.947305], [6.526879, -1.46922, 1.947305], [3.794613, 6.671981, 1.947305], [7.876675, 5.291924, 3.779735], [5.167641, -0.123918, 4.081163], [10.6136, 5.333562, 3.779735], [5.188461, 5.303446, 3.779735], [2.428492, -0.114621, 3.779735], [3.287043, -0.400805, 13.650908], [8.162859, 6.150475, 13.650908], [4.890755, 1.75668, 13.650908], [4.329909, 5.58963, 13.650908], [6.526807, 3.953578, 13.952337], [5.167641, -0.123918, 11.781919], [7.350566, -1.743783, 11.818478], [4.069175, 7.495668, 11.818478], [6.266108, 5.848149, 11.818478], [2.984717, 1.495946, 11.818478], [4.369949, 5.598354, 9.88173], [6.526807, 3.953578, 9.88173], [3.247004, -0.40953, 9.88173], [8.171584, 6.110436, 9.88173], [4.88203, 1.796719, 9.88173], [6.266108, 5.848149, 7.944983], [8.421378, 4.214276, 7.944983], [5.167641, -0.123918, 7.981542], [7.350566, -1.743783, 7.944983], [4.069175, 7.495668, 7.944983], [8.162859, 6.150475, 6.112553], [4.890755, 1.75668, 6.112553], [4.329909, 5.58963, 6.112553], [6.526807, 3.953578, 5.811124], [3.287043, -0.400805, 6.112553]]}}, {"cell": "Σ5(100) twist boundary with one Ba", "site": "in place of one Ir, 0.0 Å from site 2, 12 neighbours at 2.89–3.00 Å and the next at 3.80", "energy_from_the_grain_eV": -2.651, "k_mesh": [4, 4, 2], "energy_eV": -1188872.2407252179, "stress_GPa": [[-2.0316, 0.0, -0.0], [0.0, -2.0316, -0.0], [-0.0, -0.0, -4.104]], "total_site_moment_bohr_magnetons": 0.0, "start_made_by": "relaxation in the learned potential PET-OMat", "start_angstrom": {"symbols": ["Ir", "Ir", "Ir", "Ir", "Ir", "Ir", "Ir", "Ir", "Ir", "Ir", "Ir", "Ir", "Ir", "Ir", "Ir", "Ir", "Ir", "Ir", "Ir", "Ir", "Ir", "Ir", "Ir", "Ir", "Ir", "Ir", "Ir", "Ir", "Ir", "Ir", "Ir", "Ir", "Ir", "Ir", "Ir", "Ir", "Ir", "Ir", "Ir", "Ir", "Ir", "Ir", "Ir", "Ir", "Ir", "Ir", "Ir", "Ir", "Ba", "Ir", "Ir", "Ir", "Ir", "Ir", "Ir", "Ir", "Ir", "Ir", "Ir", "Ir", "Ir", "Ir", "Ir", "Ir", "Ir", "Ir", "Ir", "Ir", "Ir", "Ir", "Ir", "Ir", "Ir", "Ir", "Ir", "Ir", "Ir", "Ir", "Ir", "Ir", "Ir", "Ir", "Ir", "Ir", "Ir", "Ir", "Ir", "Ir", "Ir", "Ir", "Ir", "Ir", "Ir", "Ir", "Ir", "Ir", "Ir", "Ir", "Ir", "Ir"], "cell": [[8.154992, -2.718331, 0.0], [2.718331, 8.154992, 0.0], [0.0, 0.0, 19.742347]], "positions": [[7.865638, 2.606438, 15.985135], [2.439727, 2.571097, 15.984804], [2.450028, 5.316212, 15.693548], [10.615321, 5.342996, 15.984804], [7.913474, -0.130751, 15.984804], [9.250409, 3.942332, 17.80279], [3.80464, 3.97176, 17.80279], [6.51281, 1.234161, 17.80279], [1.090863, 1.238716, 17.847596], [9.259723, 1.236501, 17.807283], [10.585687, 5.314428, -0.000969], [7.884906, -0.101116, -0.000969], [7.896908, 2.583072, -0.020297], [2.469362, 2.599664, -0.000969], [2.450028, 5.316212, -0.01625], [1.090863, 1.238716, 1.940888], [9.255639, 1.255061, 1.91213], [9.208087, 3.91962, 1.883068], [3.846962, 3.994472, 1.883068], [6.490098, 1.276483, 1.883068], [2.498886, 2.660098, 3.676275], [2.450028, 5.316212, 4.095425], [5.179889, 2.623195, 3.767392], [7.824473, -0.071592, 3.676275], [7.861375, 2.609411, 3.767392], [8.729118, 2.315475, 13.671021], [2.730572, 3.437209, 13.670086], [10.324476, 4.476884, 13.670086], [7.047362, 0.160093, 13.670086], [1.090863, 1.238716, 13.954661], [2.450028, 5.316212, 11.808759], [4.631781, 3.70017, 11.852208], [6.784401, 2.061302, 11.852208], [8.988136, 0.415292, 11.84988], [8.423267, 4.213922, 11.852208], [7.096421, 0.167956, 9.920792], [1.090863, 1.238716, 9.896207], [8.678348, 2.345495, 9.937775], [2.738432, 3.388148, 9.920792], [10.316616, 4.525945, 9.920792], [8.971787, 0.472078, 8.060803], [3.042557, 1.512784, 8.060803], [2.450028, 5.316212, 8.019534], [4.636992, 3.706133, 7.985648], [6.778438, 2.066513, 7.985648], [2.836399, 3.554666, 6.088017], [10.218649, 4.359426, 6.088017], [6.929905, 0.26592, 6.088017], [1.090863, 1.238716, 5.804576], [8.6881, 2.260206, 6.133054], [2.423245, -0.110148, 15.984804], [7.878131, 5.29516, 15.985135], [5.168359, -0.12045, 15.693548], [5.176916, 2.618932, 15.985135], [5.18941, 5.307655, 15.985135], [3.80698, 1.224848, 17.807283], [6.529737, -1.465747, 17.807283], [3.795325, 6.67759, 17.807283], [6.527524, 3.957046, 17.830418], [6.542238, 6.679932, 17.80279], [5.15355, 2.587662, -0.020297], [5.15814, 5.33102, -0.020297], [2.451811, -0.139783, -0.000969], [7.901498, 5.32643, -0.020297], [5.168359, -0.12045, -0.01625], [6.527524, 3.957046, 1.888825], [6.56495, 6.63761, 1.883068], [3.825539, 1.228932, 1.91213], [6.511178, -1.469831, 1.91213], [3.799409, 6.659031, 1.91213], [7.875158, 5.290897, 3.767392], [5.168359, -0.12045, 4.095425], [10.556162, 5.253995, 3.676275], [5.193674, 5.304682, 3.767392], [2.512246, -0.169307, 3.676275], [3.289356, -0.400993, 13.670086], [8.169095, 6.158639, 13.671021], [4.885953, 1.755452, 13.671021], [4.32593, 5.598618, 13.671021], [6.527524, 3.957046, 13.967893], [5.168359, -0.12045, 11.808759], [7.350947, -1.737335, 11.84988], [4.066912, 7.4988, 11.84988], [6.270647, 5.852789, 11.852208], [2.985771, 1.496436, 11.84988], [4.376701, 5.568598, 9.937775], [6.527524, 3.957046, 9.930415], [3.240296, -0.408855, 9.920792], [8.139077, 6.107871, 9.937775], [4.915972, 1.806222, 9.937775], [6.27661, 5.847579, 7.985648], [8.418057, 4.207959, 7.985648], [5.168359, -0.12045, 8.019534], [7.294162, -1.753684, 8.060803], [4.083261, 7.442015, 8.060803], [8.224363, 6.117621, 6.133054], [4.830685, 1.79647, 6.133054], [4.366948, 5.653886, 6.133054], [6.527524, 3.957046, 5.804452], [3.406813, -0.50682, 6.088017]]}, "relaxed_by_dft_angstrom": {"symbols": ["Ir", "Ir", "Ir", "Ir", "Ir", "Ir", "Ir", "Ir", "Ir", "Ir", "Ir", "Ir", "Ir", "Ir", "Ir", "Ir", "Ir", "Ir", "Ir", "Ir", "Ir", "Ir", "Ir", "Ir", "Ir", "Ir", "Ir", "Ir", "Ir", "Ir", "Ir", "Ir", "Ir", "Ir", "Ir", "Ir", "Ir", "Ir", "Ir", "Ir", "Ir", "Ir", "Ir", "Ir", "Ir", "Ir", "Ir", "Ir", "Ba", "Ir", "Ir", "Ir", "Ir", "Ir", "Ir", "Ir", "Ir", "Ir", "Ir", "Ir", "Ir", "Ir", "Ir", "Ir", "Ir", "Ir", "Ir", "Ir", "Ir", "Ir", "Ir", "Ir", "Ir", "Ir", "Ir", "Ir", "Ir", "Ir", "Ir", "Ir", "Ir", "Ir", "Ir", "Ir", "Ir", "Ir", "Ir", "Ir", "Ir", "Ir", "Ir", "Ir", "Ir", "Ir", "Ir", "Ir", "Ir", "Ir", "Ir", "Ir"], "cell": [[8.154992, -2.718331, 0.0], [2.718331, 8.154992, 0.0], [0.0, 0.0, 19.742347]], "positions": [[7.86905, 2.605649, 15.987216], [2.440905, 2.571957, 15.984732], [2.450028, 5.316212, 15.687319], [10.614144, 5.342136, 15.984732], [7.912614, -0.129573, 15.984732], [9.251078, 3.941546, 17.803688], [3.803971, 3.972546, 17.803688], [6.512024, 1.233493, 17.803688], [1.090863, 1.238716, 17.849719], [9.259279, 1.235619, 17.809585], [10.587189, 5.313943, 0.002168], [7.884421, -0.102618, 0.002168], [7.893607, 2.582377, -0.017938], [2.46786, 2.600149, 0.002168], [2.450028, 5.316212, -0.011137], [1.090863, 1.238716, 1.953935], [9.254654, 1.263679, 1.91729], [9.208348, 3.922194, 1.888544], [3.8467, 3.991898, 1.888544], [6.492672, 1.276222, 1.888544], [2.501716, 2.661995, 3.674361], [2.450028, 5.316212, 4.099491], [5.176759, 2.622997, 3.780418], [7.822575, -0.068762, 3.674361], [7.861573, 2.606281, 3.780418], [8.729204, 2.318248, 13.668783], [2.72967, 3.436239, 13.667363], [10.325379, 4.477854, 13.667363], [7.048332, 0.159192, 13.667363], [1.090863, 1.238716, 13.957866], [2.450028, 5.316212, 11.802553], [4.633342, 3.699877, 11.850499], [6.784693, 2.062864, 11.850499], [8.986565, 0.415694, 11.848199], [8.421706, 4.214215, 11.850499], [7.092691, 0.165997, 9.91667], [1.090863, 1.238716, 9.9043], [8.678908, 2.341766, 9.932314], [2.736475, 3.39188, 9.91667], [10.318574, 4.522213, 9.91667], [8.975755, 0.455987, 8.044061], [3.026465, 1.508815, 8.044061], [2.450028, 5.316212, 8.00987], [4.633099, 3.705606, 7.983666], [6.778964, 2.062621, 7.983666], [2.819351, 3.529803, 6.090742], [10.235697, 4.38429, 6.090742], [6.954768, 0.248873, 6.090742], [1.090863, 1.238716, 5.772485], [8.688466, 2.26557, 6.138702], [2.424104, -0.111326, 15.984732], [7.878921, 5.298573, 15.987216], [5.168359, -0.12045, 15.687319], [5.176127, 2.61552, 15.987216], [5.185998, 5.308443, 15.987216], [3.806097, 1.225291, 17.809585], [6.53062, -1.46619, 17.809585], [3.795769, 6.678473, 17.809585], [6.527524, 3.957046, 17.83], [6.543024, 6.6806, 17.803688], [5.152855, 2.590963, -0.017938], [5.161441, 5.331716, -0.017938], [2.452296, -0.138281, 0.002168], [7.902194, 5.323129, -0.017938], [5.168359, -0.12045, -0.011137], [6.527524, 3.957046, 1.893789], [6.562376, 6.63787, 1.888544], [3.834157, 1.229916, 1.91729], [6.50256, -1.470816, 1.91729], [3.800394, 6.650413, 1.91729], [7.87829, 5.291095, 3.780418], [5.168359, -0.12045, 4.099491], [10.553333, 5.252097, 3.674361], [5.193475, 5.307812, 3.780418], [2.514142, -0.172137, 3.674361], [3.288386, -0.400091, 13.667363], [8.166323, 6.158726, 13.668783], [4.888726, 1.755366, 13.668783], [4.325844, 5.595845, 13.668783], [6.527524, 3.957046, 13.969248], [5.168359, -0.12045, 11.802553], [7.350546, -1.738905, 11.848199], [4.068483, 7.498399, 11.848199], [6.270355, 5.851228, 11.850499], [2.986172, 1.498005, 11.848199], [4.376141, 5.572327, 9.932314], [6.527524, 3.957046, 9.926708], [3.244027, -0.406896, 9.91667], [8.142805, 6.10843, 9.932314], [4.912244, 1.805663, 9.932314], [6.276084, 5.851472, 7.983666], [8.42195, 4.208486, 7.983666], [5.168359, -0.12045, 8.00987], [7.310252, -1.749715, 8.044061], [4.079293, 7.458105, 8.044061], [8.219, 6.117988, 6.138702], [4.836048, 1.796104, 6.138702], [4.366582, 5.648522, 6.138702], [6.527524, 3.957046, 5.817045], [3.38195, -0.489772, 6.090742]]}}], "run_times": ["r²SCAN equation of state in the DFT code (1 atoms): 7 s on 16 vCPUs (AMD EPYC).", "vibrations with the learned potential PET-OMat (108 atoms): 88 s on 16 vCPUs (AMD EPYC).", "search for sites, and vibrations, with the learned potential PET-OMat, 4 runs (88 to 108 atoms): 73 to 181 s each on 16 vCPUs (AMD EPYC, Intel Xeon).", "r²SCAN relaxation, 11 runs (88 to 108 atoms): 32 to 718 s each on 16 vCPUs (AMD EPYC, Intel Xeon).", "search for the boundary's structure with the learned potential PET-OMat, 3 runs (88 to 100 atoms): 63 to 69 s each on 16 vCPUs (AMD EPYC)."]}